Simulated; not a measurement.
{"material": "Ta in Mo at 650 K", "family": "solutes at the grain boundaries of liners, plugs and other chip metals", "design": {"metal": "Mo", "solute": "Ta", "kelvin": 650}, "subject": "A solute's segregation to high-angle grain boundaries of a metal", "method": "The DFT code: r²SCAN with PAW at 420 eV and Gaussian smearing of 0.2 eV, extrapolated to none, with spin where the host is Co, and a starting spin on solutes that may keep one. One solute lies in a crystal of 96 to 128 atoms, or at one of three high-angle boundaries in a periodic bicrystal of 80 to 112. The learned potential PET-OMat (or PET-MAD, for Ti, and for O and F in Co, Mo and W) picks up to four sites at each, and DFT relaxes them. The boundaries' widths, the harmonic vibrations and the thermal expansion come from such a potential. White and Coghlan's isotherm combines the sites. Each energy is corrected, from DFT's stress, for the strain that the cell would release if the grain could swell or the boundary widen. The boundary's stiffness is the potential's.", "check_against_measurements": {"summary": "No usable free energy of one solute was found measured in any of these metals, so the checks are on others. On fourteen pairs in Cu, Ni, Al, Pt and Nb, the change between two solutes was 0.28 eV off, against 0.46 for predicting no change, and on ten in Fe it was 0.55 against 0.35, mostly since P and S were 1.1 and 0.7 eV too strong, with nearly every large change in the right direction. The measured values were about 0.6 of ours, so the error grows with the strength. Four pairs in hcp metals were checked, which is too few for a verdict. Ca and Y in Mg (−0.37 and −0.25 eV) were near the −0.32 and −0.27 that we derived from single boundaries' profiles (Mouhib 2024, whose own value from the peak is about −0.16, and Robson 2016). Co and Cr in Zr were too strong by 1.2 and 0.5 eV, against tracer diffusion's −0.07 and 0 (Corvalán Moya 2007), and the cause is unchecked. In an as-grown Ru film, which needn't be at equilibrium, one impurity that segregates in our calculation wasn't enriched at the boundaries (Wang and co-workers). Nothing checks the deepest site or the added volume, and the clean boundaries' energies, which the reports print, failed a check against hot metals, by threefold in W and Mo.", "properties": {"free energy of segregation to the boundaries": {"bar": "unchecked", "least_change_taken_as_resolved": "0.7 eV"}}, "failed": {"a clean boundary's energy": "an error in a change of 0.60 in the logarithm, against a bar of 0.30 and 0.50 for predicting no change"}}, "limits": "Three ordered boundaries stand for a polycrystal's. The sites fill independently, so solutes neither attract nor repel one another, beyond their own images 5 to 10 Å away. Whether the solute would dissolve or precipitate isn't tested. A site is set aside if the boundary rebuilds around it and stays so without the solute. In the small cell one grain can slide about 1 Å towards a solute. Such sites are kept, and their number is rough. A solute with no preference comes out near −0.05 eV, since the sites that are counted can make several monolayers. The boundaries in Ti, hcp Co and Au include twins or other boundaries of low energy, since some that are more general rebuild in the potential. r²SCAN in the DFT code gives hcp Co a fault of −75 mJ/m², against a measured 27 (Korner 1983), and magnetises Pd, which is held nonmagnetic here. The causes are unchecked. A solute with spin starts from one state in each cell, and no lower one is sought. In test cells of non-magnetic metals, of which only Cu's had a grain boundary, other starts lowered none by more than 0.13 eV, except Co in Au (0.7 eV). At the twist boundaries of Ti and hcp Co, the k-mesh lacks some of the cell's symmetry along its long axis, which the DFT code may warn of. The effect wasn't measured.", "values": [{"property": "volume that one dissolved atom adds", "value": 2.029, "unit": "Å³"}, {"property": "free energy of segregation to the boundaries", "value": -0.057, "unit": "eV"}, {"property": "segregation energy at the deepest site that was calculated", "value": -0.24, "unit": "eV"}], "free_energy_of_segregation_eV_by_kelvin": {"400": -0.039, "500": -0.048, "600": -0.054, "700": -0.06, "800": -0.067, "900": -0.075}, "report": "Mo is bcc here, with a = 3.151 Å and a bulk modulus of 271 GPa.\nIn the grain, Ta (in place of one Mo, 14 neighbours at 2.75–3.15 Å and the next at 4.46) changes the volume by +2.03 Å³, or +13% of one Mo atom's. The learned potential PET-OMat relaxed that cell, and r²SCAN's forces on it were too small to ask for a further step.\nThe energy to move one Ta from the grain to each site, without vibrations, so that a negative one attracts it. The learned potential PET-OMat picked and first relaxed these sites, and r²SCAN in the DFT code relaxed them further wherever its forces asked for that. A site's number names a place in that clean boundary, and is the same for every solute in this metal. Its count can take in other sites that are nearly alike.\n  Σ3(111) tilt, clean 2.05 J/m² at 0 K:\n    -0.01 eV, counted as 5.8 sites/nm² (in place of one Mo, 0.0 Å from site 3, 14 neighbours at 2.78–3.32 Å and the next at 4.46)\n    +0.01 eV, counted as 11.6 sites/nm² (in place of one Mo, 0.1 Å from site 2, 13 neighbours at 2.71–3.26 Å and the next at 3.78)\n    +0.04 eV, counted as 11.6 sites/nm² (in place of one Mo, 0.0 Å from site 4, 14 neighbours at 2.75–3.17 Å and the next at 4.45)\n  Σ5(310) tilt, clean 1.83 J/m² at 0 K:\n    +0.03 eV, counted as 6.4 sites/nm² (in place of one Mo, 0.0 Å from site 1, 14 neighbours at 2.67–3.31 Å and the next at 4.17)\n    +0.09 eV, counted as 12.7 sites/nm² (in place of one Mo, 0.0 Å from site 4, 14 neighbours at 2.67–3.28 Å and the next at 4.33)\n    +0.19 eV, counted as 12.7 sites/nm² (in place of one Mo, 0.0 Å from site 3, 13 neighbours at 2.68–3.18 Å and the next at 3.91)\n  Σ5(210) tilt, clean 2.24 J/m² at 0 K:\n    -0.24 eV, counted as 4.5 sites/nm² (in place of one Mo, 0.2 Å from site 2, 16 neighbours at 2.80–3.57 Å and the next at 4.52)\n    -0.01 eV, counted as 4.5 sites/nm² (in place of one Mo, 0.1 Å from site 7, 14 neighbours at 2.70–3.28 Å and the next at 4.16)\n    +0.08 eV, counted as 4.5 sites/nm² (in place of one Mo, 0.0 Å from site 11, 14 neighbours at 2.67–3.23 Å and the next at 4.18)\nTo the three boundaries together, at 650 K and a quarter of a monolayer, the free energy of segregation is -0.06 eV. It would be -0.03 without the vibrations and thermal expansion, which are the learned potential's, on the structures that it relaxed.", "cells": [{"cell": "clean grain", "k_mesh": [6, 6, 6], "energy_eV": -635852.1504372944, "stress_GPa": [[0.0661, 0.0, -0.0], [0.0, 0.0661, 0.0], [-0.0, 0.0, 0.0661]], "total_site_moment_bohr_magnetons": 0.0, "start_made_by": "the ideal lattice", "start_angstrom": {"symbols": ["Mo", "Mo", "Mo", "Mo", "Mo", "Mo", "Mo", "Mo", "Mo", "Mo", "Mo", "Mo", "Mo", "Mo", "Mo", "Mo", "Mo", "Mo", "Mo", "Mo", "Mo", "Mo", "Mo", "Mo", "Mo", "Mo", "Mo", "Mo", "Mo", "Mo", "Mo", "Mo", "Mo", "Mo", "Mo", "Mo", "Mo", "Mo", "Mo", "Mo", "Mo", "Mo", "Mo", "Mo", "Mo", "Mo", "Mo", "Mo", "Mo", "Mo", "Mo", "Mo", "Mo", "Mo", "Mo", "Mo", "Mo", "Mo", "Mo", "Mo", "Mo", "Mo", "Mo", "Mo", "Mo", "Mo", "Mo", "Mo", "Mo", "Mo", "Mo", "Mo", "Mo", "Mo", "Mo", "Mo", "Mo", "Mo", "Mo", "Mo", "Mo", "Mo", "Mo", "Mo", "Mo", "Mo", "Mo", "Mo", "Mo", "Mo", "Mo", "Mo", "Mo", "Mo", "Mo", "Mo", "Mo", "Mo", "Mo", "Mo", "Mo", "Mo", "Mo", "Mo", "Mo", "Mo", "Mo", "Mo", "Mo", "Mo", "Mo", "Mo", "Mo", "Mo", "Mo", "Mo", "Mo", "Mo", "Mo", "Mo", "Mo", "Mo", "Mo", "Mo", "Mo", "Mo", "Mo", "Mo"], "cell": [[12.6044, 0.0, 0.0], [0.0, 12.6044, 0.0], [0.0, 0.0, 12.6044]], "positions": [[0.0, 0.0, 0.0], [1.57555, 1.57555, 1.57555], [0.0, 0.0, 3.1511], [1.57555, 1.57555, 4.72665], [0.0, 0.0, 6.3022], [1.57555, 1.57555, 7.87775], [0.0, 0.0, 9.4533], [1.57555, 1.57555, 11.02885], [0.0, 3.1511, 0.0], [1.57555, 4.72665, 1.57555], [0.0, 3.1511, 3.1511], [1.57555, 4.72665, 4.72665], [0.0, 3.1511, 6.3022], [1.57555, 4.72665, 7.87775], [0.0, 3.1511, 9.4533], [1.57555, 4.72665, 11.02885], [0.0, 6.3022, 0.0], [1.57555, 7.87775, 1.57555], [0.0, 6.3022, 3.1511], [1.57555, 7.87775, 4.72665], [0.0, 6.3022, 6.3022], [1.57555, 7.87775, 7.87775], [0.0, 6.3022, 9.4533], [1.57555, 7.87775, 11.02885], [0.0, 9.4533, 0.0], [1.57555, 11.02885, 1.57555], [0.0, 9.4533, 3.1511], [1.57555, 11.02885, 4.72665], [0.0, 9.4533, 6.3022], [1.57555, 11.02885, 7.87775], [0.0, 9.4533, 9.4533], [1.57555, 11.02885, 11.02885], [3.1511, 0.0, 0.0], [4.72665, 1.57555, 1.57555], [3.1511, 0.0, 3.1511], [4.72665, 1.57555, 4.72665], [3.1511, 0.0, 6.3022], [4.72665, 1.57555, 7.87775], [3.1511, 0.0, 9.4533], [4.72665, 1.57555, 11.02885], [3.1511, 3.1511, 0.0], [4.72665, 4.72665, 1.57555], [3.1511, 3.1511, 3.1511], [4.72665, 4.72665, 4.72665], [3.1511, 3.1511, 6.3022], [4.72665, 4.72665, 7.87775], [3.1511, 3.1511, 9.4533], [4.72665, 4.72665, 11.02885], [3.1511, 6.3022, 0.0], [4.72665, 7.87775, 1.57555], [3.1511, 6.3022, 3.1511], [4.72665, 7.87775, 4.72665], [3.1511, 6.3022, 6.3022], [4.72665, 7.87775, 7.87775], [3.1511, 6.3022, 9.4533], [4.72665, 7.87775, 11.02885], [3.1511, 9.4533, 0.0], [4.72665, 11.02885, 1.57555], [3.1511, 9.4533, 3.1511], [4.72665, 11.02885, 4.72665], [3.1511, 9.4533, 6.3022], [4.72665, 11.02885, 7.87775], [3.1511, 9.4533, 9.4533], [4.72665, 11.02885, 11.02885], [6.3022, 0.0, 0.0], [7.87775, 1.57555, 1.57555], [6.3022, 0.0, 3.1511], [7.87775, 1.57555, 4.72665], [6.3022, 0.0, 6.3022], [7.87775, 1.57555, 7.87775], [6.3022, 0.0, 9.4533], [7.87775, 1.57555, 11.02885], [6.3022, 3.1511, 0.0], [7.87775, 4.72665, 1.57555], [6.3022, 3.1511, 3.1511], [7.87775, 4.72665, 4.72665], [6.3022, 3.1511, 6.3022], [7.87775, 4.72665, 7.87775], [6.3022, 3.1511, 9.4533], [7.87775, 4.72665, 11.02885], [6.3022, 6.3022, 0.0], [7.87775, 7.87775, 1.57555], [6.3022, 6.3022, 3.1511], [7.87775, 7.87775, 4.72665], [6.3022, 6.3022, 6.3022], [7.87775, 7.87775, 7.87775], [6.3022, 6.3022, 9.4533], [7.87775, 7.87775, 11.02885], [6.3022, 9.4533, 0.0], [7.87775, 11.02885, 1.57555], [6.3022, 9.4533, 3.1511], [7.87775, 11.02885, 4.72665], [6.3022, 9.4533, 6.3022], [7.87775, 11.02885, 7.87775], [6.3022, 9.4533, 9.4533], [7.87775, 11.02885, 11.02885], [9.4533, 0.0, 0.0], [11.02885, 1.57555, 1.57555], [9.4533, 0.0, 3.1511], [11.02885, 1.57555, 4.72665], [9.4533, 0.0, 6.3022], [11.02885, 1.57555, 7.87775], [9.4533, 0.0, 9.4533], [11.02885, 1.57555, 11.02885], [9.4533, 3.1511, 0.0], [11.02885, 4.72665, 1.57555], [9.4533, 3.1511, 3.1511], [11.02885, 4.72665, 4.72665], [9.4533, 3.1511, 6.3022], [11.02885, 4.72665, 7.87775], [9.4533, 3.1511, 9.4533], [11.02885, 4.72665, 11.02885], [9.4533, 6.3022, 0.0], [11.02885, 7.87775, 1.57555], [9.4533, 6.3022, 3.1511], [11.02885, 7.87775, 4.72665], [9.4533, 6.3022, 6.3022], [11.02885, 7.87775, 7.87775], [9.4533, 6.3022, 9.4533], [11.02885, 7.87775, 11.02885], [9.4533, 9.4533, 0.0], [11.02885, 11.02885, 1.57555], [9.4533, 9.4533, 3.1511], [11.02885, 11.02885, 4.72665], [9.4533, 9.4533, 6.3022], [11.02885, 11.02885, 7.87775], [9.4533, 9.4533, 9.4533], [11.02885, 11.02885, 11.02885]]}, "relaxed_by_dft_angstrom": {"symbols": ["Mo", "Mo", "Mo", "Mo", "Mo", "Mo", "Mo", "Mo", "Mo", "Mo", "Mo", "Mo", "Mo", "Mo", "Mo", "Mo", "Mo", "Mo", "Mo", "Mo", "Mo", "Mo", "Mo", "Mo", "Mo", "Mo", "Mo", "Mo", "Mo", "Mo", "Mo", "Mo", "Mo", "Mo", "Mo", "Mo", "Mo", "Mo", "Mo", "Mo", "Mo", "Mo", "Mo", "Mo", "Mo", "Mo", "Mo", "Mo", "Mo", "Mo", "Mo", "Mo", "Mo", "Mo", "Mo", "Mo", "Mo", "Mo", "Mo", "Mo", "Mo", "Mo", "Mo", "Mo", "Mo", "Mo", "Mo", "Mo", "Mo", "Mo", "Mo", "Mo", "Mo", "Mo", "Mo", "Mo", "Mo", "Mo", "Mo", "Mo", "Mo", "Mo", "Mo", "Mo", "Mo", "Mo", "Mo", "Mo", "Mo", "Mo", "Mo", "Mo", "Mo", "Mo", "Mo", "Mo", "Mo", "Mo", "Mo", "Mo", "Mo", "Mo", "Mo", "Mo", "Mo", "Mo", "Mo", "Mo", "Mo", "Mo", "Mo", "Mo", "Mo", "Mo", "Mo", "Mo", "Mo", "Mo", "Mo", "Mo", "Mo", "Mo", "Mo", "Mo", "Mo", "Mo", "Mo", "Mo"], "cell": [[12.6044, 0.0, 0.0], [0.0, 12.6044, 0.0], [0.0, 0.0, 12.6044]], "positions": [[0.0, 0.0, 0.0], [1.57555, 1.57555, 1.57555], [0.0, 0.0, 3.1511], [1.57555, 1.57555, 4.72665], [0.0, 0.0, 6.3022], [1.57555, 1.57555, 7.87775], [0.0, 0.0, 9.4533], [1.57555, 1.57555, 11.02885], [0.0, 3.1511, 0.0], [1.57555, 4.72665, 1.57555], [0.0, 3.1511, 3.1511], [1.57555, 4.72665, 4.72665], [0.0, 3.1511, 6.3022], [1.57555, 4.72665, 7.87775], [0.0, 3.1511, 9.4533], [1.57555, 4.72665, 11.02885], [0.0, 6.3022, 0.0], [1.57555, 7.87775, 1.57555], [0.0, 6.3022, 3.1511], [1.57555, 7.87775, 4.72665], [0.0, 6.3022, 6.3022], [1.57555, 7.87775, 7.87775], [0.0, 6.3022, 9.4533], [1.57555, 7.87775, 11.02885], [0.0, 9.4533, 0.0], [1.57555, 11.02885, 1.57555], [0.0, 9.4533, 3.1511], [1.57555, 11.02885, 4.72665], [0.0, 9.4533, 6.3022], [1.57555, 11.02885, 7.87775], [0.0, 9.4533, 9.4533], [1.57555, 11.02885, 11.02885], [3.1511, 0.0, 0.0], [4.72665, 1.57555, 1.57555], [3.1511, 0.0, 3.1511], [4.72665, 1.57555, 4.72665], [3.1511, 0.0, 6.3022], [4.72665, 1.57555, 7.87775], [3.1511, 0.0, 9.4533], [4.72665, 1.57555, 11.02885], [3.1511, 3.1511, 0.0], [4.72665, 4.72665, 1.57555], [3.1511, 3.1511, 3.1511], [4.72665, 4.72665, 4.72665], [3.1511, 3.1511, 6.3022], [4.72665, 4.72665, 7.87775], [3.1511, 3.1511, 9.4533], [4.72665, 4.72665, 11.02885], [3.1511, 6.3022, 0.0], [4.72665, 7.87775, 1.57555], [3.1511, 6.3022, 3.1511], [4.72665, 7.87775, 4.72665], [3.1511, 6.3022, 6.3022], [4.72665, 7.87775, 7.87775], [3.1511, 6.3022, 9.4533], [4.72665, 7.87775, 11.02885], [3.1511, 9.4533, 0.0], [4.72665, 11.02885, 1.57555], [3.1511, 9.4533, 3.1511], [4.72665, 11.02885, 4.72665], [3.1511, 9.4533, 6.3022], [4.72665, 11.02885, 7.87775], [3.1511, 9.4533, 9.4533], [4.72665, 11.02885, 11.02885], [6.3022, 0.0, 0.0], [7.87775, 1.57555, 1.57555], [6.3022, 0.0, 3.1511], [7.87775, 1.57555, 4.72665], [6.3022, 0.0, 6.3022], [7.87775, 1.57555, 7.87775], [6.3022, 0.0, 9.4533], [7.87775, 1.57555, 11.02885], [6.3022, 3.1511, 0.0], [7.87775, 4.72665, 1.57555], [6.3022, 3.1511, 3.1511], [7.87775, 4.72665, 4.72665], [6.3022, 3.1511, 6.3022], [7.87775, 4.72665, 7.87775], [6.3022, 3.1511, 9.4533], [7.87775, 4.72665, 11.02885], [6.3022, 6.3022, 0.0], [7.87775, 7.87775, 1.57555], [6.3022, 6.3022, 3.1511], [7.87775, 7.87775, 4.72665], [6.3022, 6.3022, 6.3022], [7.87775, 7.87775, 7.87775], [6.3022, 6.3022, 9.4533], [7.87775, 7.87775, 11.02885], [6.3022, 9.4533, 0.0], [7.87775, 11.02885, 1.57555], [6.3022, 9.4533, 3.1511], [7.87775, 11.02885, 4.72665], [6.3022, 9.4533, 6.3022], [7.87775, 11.02885, 7.87775], [6.3022, 9.4533, 9.4533], [7.87775, 11.02885, 11.02885], [9.4533, 0.0, 0.0], [11.02885, 1.57555, 1.57555], [9.4533, 0.0, 3.1511], [11.02885, 1.57555, 4.72665], [9.4533, 0.0, 6.3022], [11.02885, 1.57555, 7.87775], [9.4533, 0.0, 9.4533], [11.02885, 1.57555, 11.02885], [9.4533, 3.1511, 0.0], [11.02885, 4.72665, 1.57555], [9.4533, 3.1511, 3.1511], [11.02885, 4.72665, 4.72665], [9.4533, 3.1511, 6.3022], [11.02885, 4.72665, 7.87775], [9.4533, 3.1511, 9.4533], [11.02885, 4.72665, 11.02885], [9.4533, 6.3022, 0.0], [11.02885, 7.87775, 1.57555], [9.4533, 6.3022, 3.1511], [11.02885, 7.87775, 4.72665], [9.4533, 6.3022, 6.3022], [11.02885, 7.87775, 7.87775], [9.4533, 6.3022, 9.4533], [11.02885, 7.87775, 11.02885], [9.4533, 9.4533, 0.0], [11.02885, 11.02885, 1.57555], [9.4533, 9.4533, 3.1511], [11.02885, 11.02885, 4.72665], [9.4533, 9.4533, 6.3022], [11.02885, 11.02885, 7.87775], [9.4533, 9.4533, 9.4533], [11.02885, 11.02885, 11.02885]]}}, {"cell": "grain with one Ta", "site": "in place of one Mo, 14 neighbours at 2.75–3.15 Å and the next at 4.46", "energy_from_the_grain_eV": 0.0, "k_mesh": [6, 6, 6], "energy_eV": -640829.4364920236, "stress_GPa": [[-0.2083, -0.0, -0.0], [-0.0, -0.2083, -0.0], [-0.0, -0.0, -0.2083]], "total_site_moment_bohr_magnetons": 0.0, "start_made_by": "relaxation in the learned potential PET-OMat", "start_angstrom": {"symbols": ["Ta", "Mo", "Mo", "Mo", "Mo", "Mo", "Mo", "Mo", "Mo", "Mo", "Mo", "Mo", "Mo", "Mo", "Mo", "Mo", "Mo", "Mo", "Mo", "Mo", "Mo", "Mo", "Mo", "Mo", "Mo", "Mo", "Mo", "Mo", "Mo", "Mo", "Mo", "Mo", "Mo", "Mo", "Mo", "Mo", "Mo", "Mo", "Mo", "Mo", "Mo", "Mo", "Mo", "Mo", "Mo", "Mo", "Mo", "Mo", "Mo", "Mo", "Mo", "Mo", "Mo", "Mo", "Mo", "Mo", "Mo", "Mo", "Mo", "Mo", "Mo", "Mo", "Mo", "Mo", "Mo", "Mo", "Mo", "Mo", "Mo", "Mo", "Mo", "Mo", "Mo", "Mo", "Mo", "Mo", "Mo", "Mo", "Mo", "Mo", "Mo", "Mo", "Mo", "Mo", "Mo", "Mo", "Mo", "Mo", "Mo", "Mo", "Mo", "Mo", "Mo", "Mo", "Mo", "Mo", "Mo", "Mo", "Mo", "Mo", "Mo", "Mo", "Mo", "Mo", "Mo", "Mo", "Mo", "Mo", "Mo", "Mo", "Mo", "Mo", "Mo", "Mo", "Mo", "Mo", "Mo", "Mo", "Mo", "Mo", "Mo", "Mo", "Mo", "Mo", "Mo", "Mo", "Mo", "Mo"], "cell": [[12.6044, 0.0, 0.0], [0.0, 12.6044, 0.0], [0.0, 0.0, 12.6044]], "positions": [[0.000457, 0.001355, 0.004553], [1.589517, 1.590415, 1.593612], [0.000457, 0.001355, 3.159153], [1.576401, 1.577299, 4.73474], [0.000457, 0.001355, 6.306753], [1.576401, 1.577299, 7.878765], [0.000457, 0.001355, 9.454353], [1.589517, 1.590415, 11.019893], [0.000457, 3.155955, 0.004553], [1.576401, 4.731543, 1.580497], [0.000457, 3.156995, 3.160192], [1.576518, 4.72868, 4.731878], [0.000457, 3.152776, 6.306753], [1.576518, 4.72868, 7.881628], [0.000457, 3.156995, 9.453313], [1.576401, 4.731543, 11.033009], [0.000457, 6.303555, 0.004553], [1.576401, 7.875568, 1.580497], [0.000457, 6.303555, 3.155973], [1.576518, 7.87843, 4.731878], [0.000457, 6.303555, 6.306753], [1.576518, 7.87843, 7.881628], [0.000457, 6.303555, 9.457532], [1.576401, 7.875568, 11.033009], [0.000457, 9.451156, 0.004553], [1.589517, 11.016696, 1.593612], [0.000457, 9.450116, 3.160192], [1.576401, 11.029811, 4.73474], [0.000457, 9.454335, 6.306753], [1.576401, 11.029811, 7.878765], [0.000457, 9.450116, 9.453313], [1.589517, 11.016696, 11.019893], [3.155057, 0.001355, 0.004553], [4.730645, 1.577299, 1.580497], [3.156097, 0.001355, 3.160192], [4.727782, 1.577416, 4.731878], [3.151878, 0.001355, 6.306753], [4.727782, 1.577416, 7.881628], [3.156097, 0.001355, 9.453313], [4.730645, 1.577299, 11.033009], [3.156097, 3.156995, 0.004553], [4.727782, 4.72868, 1.580613], [3.151146, 3.152044, 3.155242], [4.727858, 4.728756, 4.731954], [3.151438, 3.152336, 6.306753], [4.727858, 4.728756, 7.881552], [3.151146, 3.152044, 9.458264], [4.727782, 4.72868, 11.032892], [3.151878, 6.303555, 0.004553], [4.727782, 7.87843, 1.580613], [3.151438, 6.303555, 3.155533], [4.727858, 7.878354, 4.731954], [3.151778, 6.303555, 6.306753], [4.727858, 7.878354, 7.881552], [3.151438, 6.303555, 9.457972], [4.727782, 7.87843, 11.032892], [3.156097, 9.450116, 0.004553], [4.730645, 11.029811, 1.580497], [3.151146, 9.455066, 3.155242], [4.727782, 11.029695, 4.731878], [3.151438, 9.454775, 6.306753], [4.727782, 11.029695, 7.881628], [3.151146, 9.455066, 9.458264], [4.730645, 11.029811, 11.033009], [6.302657, 0.001355, 0.004553], [7.87467, 1.577299, 1.580497], [6.302657, 0.001355, 3.155973], [7.877532, 1.577416, 4.731878], [6.302657, 0.001355, 6.306753], [7.877532, 1.577416, 7.881628], [6.302657, 0.001355, 9.457532], [7.87467, 1.577299, 11.033009], [6.302657, 3.152776, 0.004553], [7.877532, 4.72868, 1.580613], [6.302657, 3.152336, 3.155533], [7.877456, 4.728756, 4.731954], [6.302657, 3.152676, 6.306753], [7.877456, 4.728756, 7.881552], [6.302657, 3.152336, 9.457972], [7.877532, 4.72868, 11.032892], [6.302657, 6.303555, 0.004553], [7.877532, 7.87843, 1.580613], [6.302657, 6.303555, 3.155874], [7.877456, 7.878354, 4.731954], [6.302657, 6.303555, 6.306753], [7.877456, 7.878354, 7.881552], [6.302657, 6.303555, 9.457632], [7.877532, 7.87843, 11.032892], [6.302657, 9.454335, 0.004553], [7.87467, 11.029811, 1.580497], [6.302657, 9.454775, 3.155533], [7.877532, 11.029695, 4.731878], [6.302657, 9.454434, 6.306753], [7.877532, 11.029695, 7.881628], [6.302657, 9.454775, 9.457972], [7.87467, 11.029811, 11.033009], [9.450257, 0.001355, 0.004553], [11.015798, 1.590415, 1.593612], [9.449218, 0.001355, 3.160192], [11.028913, 1.577299, 4.73474], [9.453437, 0.001355, 6.306753], [11.028913, 1.577299, 7.878765], [9.449218, 0.001355, 9.453313], [11.015798, 1.590415, 11.019893], [9.449218, 3.156995, 0.004553], [11.028913, 4.731543, 1.580497], [9.454168, 3.152044, 3.155242], [11.028797, 4.72868, 4.731878], [9.453877, 3.152336, 6.306753], [11.028797, 4.72868, 7.881628], [9.454168, 3.152044, 9.458264], [11.028913, 4.731543, 11.033009], [9.453437, 6.303555, 0.004553], [11.028913, 7.875568, 1.580497], [9.453877, 6.303555, 3.155533], [11.028797, 7.87843, 4.731878], [9.453536, 6.303555, 6.306753], [11.028797, 7.87843, 7.881628], [9.453877, 6.303555, 9.457972], [11.028913, 7.875568, 11.033009], [9.449218, 9.450116, 0.004553], [11.015798, 11.016696, 1.593612], [9.454168, 9.455066, 3.155242], [11.028913, 11.029811, 4.73474], [9.453877, 9.454775, 6.306753], [11.028913, 11.029811, 7.878765], [9.454168, 9.455066, 9.458264], [11.015798, 11.016696, 11.019893]]}, "relaxed_by_dft_angstrom": {"symbols": ["Ta", "Mo", "Mo", "Mo", "Mo", "Mo", "Mo", "Mo", "Mo", "Mo", "Mo", "Mo", "Mo", "Mo", "Mo", "Mo", "Mo", "Mo", "Mo", "Mo", "Mo", "Mo", "Mo", "Mo", "Mo", "Mo", "Mo", "Mo", "Mo", "Mo", "Mo", "Mo", "Mo", "Mo", "Mo", "Mo", "Mo", "Mo", "Mo", "Mo", "Mo", "Mo", "Mo", "Mo", "Mo", "Mo", "Mo", "Mo", "Mo", "Mo", "Mo", "Mo", "Mo", "Mo", "Mo", "Mo", "Mo", "Mo", "Mo", "Mo", "Mo", "Mo", "Mo", "Mo", "Mo", "Mo", "Mo", "Mo", "Mo", "Mo", "Mo", "Mo", "Mo", "Mo", "Mo", "Mo", "Mo", "Mo", "Mo", "Mo", "Mo", "Mo", "Mo", "Mo", "Mo", "Mo", "Mo", "Mo", "Mo", "Mo", "Mo", "Mo", "Mo", "Mo", "Mo", "Mo", "Mo", "Mo", "Mo", "Mo", "Mo", "Mo", "Mo", "Mo", "Mo", "Mo", "Mo", "Mo", "Mo", "Mo", "Mo", "Mo", "Mo", "Mo", "Mo", "Mo", "Mo", "Mo", "Mo", "Mo", "Mo", "Mo", "Mo", "Mo", "Mo", "Mo", "Mo", "Mo"], "cell": [[12.6044, 0.0, 0.0], [0.0, 12.6044, 0.0], [0.0, 0.0, 12.6044]], "positions": [[0.000457, 0.001355, 0.004553], [1.589517, 1.590415, 1.593612], [0.000457, 0.001355, 3.159153], [1.576401, 1.577299, 4.73474], [0.000457, 0.001355, 6.306753], [1.576401, 1.577299, 7.878765], [0.000457, 0.001355, 9.454353], [1.589517, 1.590415, 11.019893], [0.000457, 3.155955, 0.004553], [1.576401, 4.731543, 1.580497], [0.000457, 3.156995, 3.160192], [1.576518, 4.72868, 4.731878], [0.000457, 3.152776, 6.306753], [1.576518, 4.72868, 7.881628], [0.000457, 3.156995, 9.453313], [1.576401, 4.731543, 11.033009], [0.000457, 6.303555, 0.004553], [1.576401, 7.875568, 1.580497], [0.000457, 6.303555, 3.155973], [1.576518, 7.87843, 4.731878], [0.000457, 6.303555, 6.306753], [1.576518, 7.87843, 7.881628], [0.000457, 6.303555, 9.457532], [1.576401, 7.875568, 11.033009], [0.000457, 9.451155, 0.004553], [1.589517, 11.016696, 1.593612], [0.000457, 9.450116, 3.160192], [1.576401, 11.029811, 4.73474], [0.000457, 9.454335, 6.306753], [1.576401, 11.029811, 7.878765], [0.000457, 9.450116, 9.453313], [1.589517, 11.016696, 11.019893], [3.155057, 0.001355, 0.004553], [4.730645, 1.577299, 1.580497], [3.156097, 0.001355, 3.160192], [4.727782, 1.577416, 4.731878], [3.151878, 0.001355, 6.306753], [4.727782, 1.577416, 7.881628], [3.156097, 0.001355, 9.453313], [4.730645, 1.577299, 11.033009], [3.156097, 3.156995, 0.004553], [4.727782, 4.72868, 1.580613], [3.151146, 3.152044, 3.155242], [4.727858, 4.728756, 4.731954], [3.151438, 3.152336, 6.306753], [4.727858, 4.728756, 7.881552], [3.151146, 3.152044, 9.458264], [4.727782, 4.72868, 11.032892], [3.151878, 6.303555, 0.004553], [4.727782, 7.87843, 1.580613], [3.151438, 6.303555, 3.155533], [4.727858, 7.878354, 4.731954], [3.151778, 6.303555, 6.306753], [4.727858, 7.878354, 7.881552], [3.151438, 6.303555, 9.457972], [4.727782, 7.87843, 11.032892], [3.156097, 9.450116, 0.004553], [4.730645, 11.029811, 1.580497], [3.151146, 9.455066, 3.155242], [4.727782, 11.029695, 4.731878], [3.151438, 9.454775, 6.306753], [4.727782, 11.029695, 7.881628], [3.151146, 9.455066, 9.458264], [4.730645, 11.029811, 11.033009], [6.302657, 0.001355, 0.004553], [7.87467, 1.577299, 1.580497], [6.302657, 0.001355, 3.155973], [7.877532, 1.577416, 4.731878], [6.302657, 0.001355, 6.306753], [7.877532, 1.577416, 7.881628], [6.302657, 0.001355, 9.457532], [7.87467, 1.577299, 11.033009], [6.302657, 3.152776, 0.004553], [7.877532, 4.72868, 1.580613], [6.302657, 3.152336, 3.155533], [7.877456, 4.728756, 4.731954], [6.302657, 3.152676, 6.306753], [7.877456, 4.728756, 7.881552], [6.302657, 3.152336, 9.457972], [7.877532, 4.72868, 11.032892], [6.302657, 6.303555, 0.004553], [7.877532, 7.87843, 1.580613], [6.302657, 6.303555, 3.155874], [7.877456, 7.878354, 4.731954], [6.302657, 6.303555, 6.306753], [7.877456, 7.878354, 7.881552], [6.302657, 6.303555, 9.457632], [7.877532, 7.87843, 11.032892], [6.302657, 9.454335, 0.004553], [7.87467, 11.029811, 1.580497], [6.302657, 9.454775, 3.155533], [7.877532, 11.029695, 4.731878], [6.302657, 9.454434, 6.306753], [7.877532, 11.029695, 7.881628], [6.302657, 9.454775, 9.457972], [7.87467, 11.029811, 11.033009], [9.450257, 0.001355, 0.004553], [11.015798, 1.590415, 1.593612], [9.449218, 0.001355, 3.160192], [11.028913, 1.577299, 4.73474], [9.453437, 0.001355, 6.306753], [11.028913, 1.577299, 7.878765], [9.449218, 0.001355, 9.453313], [11.015798, 1.590415, 11.019893], [9.449218, 3.156995, 0.004553], [11.028913, 4.731543, 1.580497], [9.454168, 3.152044, 3.155242], [11.028797, 4.72868, 4.731878], [9.453877, 3.152336, 6.306753], [11.028797, 4.72868, 7.881628], [9.454168, 3.152044, 9.458264], [11.028913, 4.731543, 11.033009], [9.453437, 6.303555, 0.004553], [11.028913, 7.875568, 1.580497], [9.453877, 6.303555, 3.155533], [11.028797, 7.87843, 4.731878], [9.453536, 6.303555, 6.306753], [11.028797, 7.87843, 7.881628], [9.453877, 6.303555, 9.457972], [11.028913, 7.875568, 11.033009], [9.449218, 9.450116, 0.004553], [11.015798, 11.016696, 1.593612], [9.454168, 9.455066, 3.155242], [11.028913, 11.029811, 4.73474], [9.453877, 9.454775, 6.306753], [11.028913, 11.029811, 7.878765], [9.454168, 9.455066, 9.458264], [11.015798, 11.016696, 11.019893]]}}, {"cell": "clean Σ3(111) tilt boundary", "k_mesh": [5, 5, 2], "energy_eV": -476871.49597638065, "stress_GPa": [[2.1327, -0.0106, -0.0031], [-0.0106, 2.119, -0.0477], [-0.0031, -0.0477, 0.9486]], "total_site_moment_bohr_magnetons": 0.0, "start_made_by": "relaxation in the learned potential PET-OMat", "start_angstrom": {"symbols": ["Mo", "Mo", "Mo", "Mo", "Mo", "Mo", "Mo", "Mo", "Mo", "Mo", "Mo", "Mo", "Mo", "Mo", "Mo", "Mo", "Mo", "Mo", "Mo", "Mo", "Mo", "Mo", "Mo", "Mo", "Mo", "Mo", "Mo", "Mo", "Mo", "Mo", "Mo", "Mo", "Mo", "Mo", "Mo", "Mo", "Mo", "Mo", "Mo", "Mo", "Mo", "Mo", "Mo", "Mo", "Mo", "Mo", "Mo", "Mo", "Mo", "Mo", "Mo", "Mo", "Mo", "Mo", "Mo", "Mo", "Mo", "Mo", "Mo", "Mo", "Mo", "Mo", "Mo", "Mo", "Mo", "Mo", "Mo", "Mo", "Mo", "Mo", "Mo", "Mo", "Mo", "Mo", "Mo", "Mo", "Mo", "Mo", "Mo", "Mo", "Mo", "Mo", "Mo", "Mo", "Mo", "Mo", "Mo", "Mo", "Mo", "Mo", "Mo", "Mo", "Mo", "Mo", "Mo", "Mo"], "cell": [[8.912657, 0.0, 0.0], [4.456328, 7.718587, 0.0], [-1.931076, 0.771859, 22.430559]], "positions": [[-0.902626, 1.562331, 17.290466], [1.399694, 2.72393, 18.512611], [3.628939, 4.012371, 19.229863], [-0.82497, 1.433999, 20.139424], [1.400977, 2.724007, 21.103054], [3.631038, 4.007791, 21.969558], [1.105023, 0.664023, 0.485486], [3.335085, 1.947806, 1.35199], [5.561031, 3.237814, 2.315621], [1.107122, 0.659443, 3.225182], [3.336367, 1.947883, 3.942433], [5.638687, 3.109482, 5.164578], [1.254547, 2.976905, 16.066221], [5.712955, 8.122096, 15.34456], [3.481143, 1.694458, 14.435229], [1.254851, 2.977047, 13.47698], [5.709964, 8.125701, 12.613772], [3.482292, 1.692371, 11.679407], [1.25377, 2.979443, 10.775637], [1.254262, 0.405406, 9.841272], [3.48121, 1.694767, 8.978065], [1.254918, 2.977355, 8.019815], [1.25127, 0.409011, 7.110484], [3.481514, 1.694908, 6.388823], [1.325538, 5.421625, 17.290466], [3.627858, 6.583223, 18.512611], [5.857103, 7.871664, 19.229863], [1.403195, 5.293293, 20.139424], [3.629141, 6.5833, 21.103054], [5.859202, 7.867084, 21.969558], [3.333187, 4.523316, 0.485486], [5.563249, 5.8071, 1.35199], [7.789195, 7.097108, 2.315621], [3.335286, 4.518736, 3.225182], [5.564531, 5.807177, 3.942433], [7.866851, 6.968776, 5.164578], [3.482712, 6.836199, 16.066221], [3.484791, 4.262803, 15.34456], [5.709307, 5.553752, 14.435229], [3.483015, 6.83634, 13.47698], [3.4818, 4.266408, 12.613772], [5.710456, 5.551664, 11.679407], [3.481934, 6.838736, 10.775637], [3.482426, 4.264699, 9.841272], [5.709375, 5.55406, 8.978065], [3.483082, 6.836649, 8.019815], [3.479435, 4.268304, 7.110484], [5.709678, 5.554202, 6.388823], [3.553702, 1.562331, 17.290466], [5.856023, 2.72393, 18.512611], [8.085267, 4.012371, 19.229863], [3.631359, 1.433999, 20.139424], [5.857305, 2.724007, 21.103054], [8.087367, 4.007791, 21.969558], [5.561351, 0.664023, 0.485486], [7.791413, 1.947806, 1.35199], [10.017359, 3.237814, 2.315621], [5.56345, 0.659443, 3.225182], [7.792695, 1.947883, 3.942433], [10.095016, 3.109482, 5.164578], [5.710876, 2.976905, 16.066221], [10.169283, 8.122096, 15.34456], [7.937472, 1.694458, 14.435229], [5.711179, 2.977047, 13.47698], [10.166292, 8.125701, 12.613772], [7.93862, 1.692371, 11.679407], [5.710098, 2.979443, 10.775637], [5.71059, 0.405406, 9.841272], [7.937539, 1.694767, 8.978065], [5.711246, 2.977355, 8.019815], [5.707599, 0.409011, 7.110484], [7.937842, 1.694908, 6.388823], [5.781867, 5.421625, 17.290466], [8.084187, 6.583223, 18.512611], [10.313432, 7.871664, 19.229863], [5.859523, 5.293293, 20.139424], [8.085469, 6.5833, 21.103054], [10.315531, 7.867084, 21.969558], [7.789516, 4.523316, 0.485486], [10.019577, 5.8071, 1.35199], [12.245523, 7.097108, 2.315621], [7.791615, 4.518736, 3.225182], [10.020859, 5.807177, 3.942433], [12.32318, 6.968776, 5.164578], [7.93904, 6.836199, 16.066221], [7.941119, 4.262803, 15.34456], [10.165636, 5.553752, 14.435229], [7.939343, 6.83634, 13.47698], [7.938128, 4.266408, 12.613772], [10.166784, 5.551664, 11.679407], [7.938262, 6.838736, 10.775637], [7.938754, 4.264699, 9.841272], [10.165703, 5.55406, 8.978065], [7.93941, 6.836649, 8.019815], [7.935763, 4.268304, 7.110484], [10.166006, 5.554202, 6.388823]]}, "relaxed_by_dft_angstrom": {"symbols": ["Mo", "Mo", "Mo", "Mo", "Mo", "Mo", "Mo", "Mo", "Mo", "Mo", "Mo", "Mo", "Mo", "Mo", "Mo", "Mo", "Mo", "Mo", "Mo", "Mo", "Mo", "Mo", "Mo", "Mo", "Mo", "Mo", "Mo", "Mo", "Mo", "Mo", "Mo", "Mo", "Mo", "Mo", "Mo", "Mo", "Mo", "Mo", "Mo", "Mo", "Mo", "Mo", "Mo", "Mo", "Mo", "Mo", "Mo", "Mo", "Mo", "Mo", "Mo", "Mo", "Mo", "Mo", "Mo", "Mo", "Mo", "Mo", "Mo", "Mo", "Mo", "Mo", "Mo", "Mo", "Mo", "Mo", "Mo", "Mo", "Mo", "Mo", "Mo", "Mo", "Mo", "Mo", "Mo", "Mo", "Mo", "Mo", "Mo", "Mo", "Mo", "Mo", "Mo", "Mo", "Mo", "Mo", "Mo", "Mo", "Mo", "Mo", "Mo", "Mo", "Mo", "Mo", "Mo", "Mo"], "cell": [[8.912657, 0.0, 0.0], [4.456328, 7.718587, 0.0], [-1.931076, 0.771859, 22.430559]], "positions": [[-0.900266, 1.562659, 17.299248], [1.403379, 2.722577, 18.505559], [3.626514, 4.017454, 19.21225], [-0.82319, 1.432791, 20.157596], [1.39836, 2.728034, 21.085466], [3.630454, 4.008203, 21.99138], [1.105607, 0.66361, 0.463664], [3.337702, 1.943779, 1.369579], [5.559251, 3.239023, 2.297448], [1.109548, 0.654359, 3.242795], [3.332682, 1.949237, 3.949485], [5.636327, 3.109155, 5.155797], [1.253321, 2.978602, 16.075356], [5.714002, 8.118224, 15.353528], [3.479322, 1.69687, 14.428457], [1.25583, 2.973703, 13.498294], [5.709014, 8.126909, 12.601157], [3.481327, 1.693572, 11.690782], [1.254734, 2.978241, 10.764262], [1.255211, 0.404198, 9.853887], [3.480231, 1.69811, 8.95675], [1.256739, 2.974943, 8.026587], [1.250223, 0.412883, 7.101516], [3.48274, 1.693211, 6.379689], [1.327898, 5.421952, 17.299248], [3.631543, 6.58187, 18.505559], [5.854678, 7.876748, 19.21225], [1.404974, 5.292084, 20.157596], [3.626524, 6.587328, 21.085466], [5.858618, 7.867497, 21.99138], [3.333771, 4.522904, 0.463664], [5.565866, 5.803073, 1.369579], [7.787415, 7.098316, 2.297448], [3.337712, 4.513653, 3.242795], [5.560846, 5.80853, 3.949485], [7.864491, 6.968448, 5.155797], [3.481485, 6.837896, 16.075356], [3.485838, 4.258931, 15.353528], [5.707486, 5.556164, 14.428457], [3.483994, 6.832996, 13.498294], [3.48085, 4.267615, 12.601157], [5.709491, 5.552866, 11.690782], [3.482898, 6.837535, 10.764262], [3.483375, 4.263492, 9.853887], [5.708395, 5.557404, 8.95675], [3.484903, 6.834237, 8.026587], [3.478387, 4.272176, 7.101516], [5.710904, 5.552505, 6.379689], [3.556062, 1.562659, 17.299248], [5.859707, 2.722577, 18.505559], [8.082842, 4.017454, 19.21225], [3.633139, 1.432791, 20.157596], [5.854688, 2.728034, 21.085466], [8.086783, 4.008203, 21.99138], [5.561936, 0.66361, 0.463664], [7.79403, 1.943779, 1.369579], [10.01558, 3.239023, 2.297448], [5.565876, 0.654359, 3.242795], [7.789011, 1.949237, 3.949485], [10.092656, 3.109155, 5.155797], [5.70965, 2.978602, 16.075356], [10.17033, 8.118224, 15.353528], [7.935651, 1.69687, 14.428457], [5.712159, 2.973703, 13.498294], [10.165342, 8.126909, 12.601157], [7.937656, 1.693572, 11.690782], [5.711063, 2.978241, 10.764262], [5.71154, 0.404198, 9.853887], [7.936559, 1.69811, 8.95675], [5.713068, 2.974943, 8.026587], [5.706552, 0.412883, 7.101516], [7.939069, 1.693211, 6.379689], [5.784226, 5.421952, 17.299248], [8.087871, 6.58187, 18.505559], [10.311006, 7.876748, 19.21225], [5.861303, 5.292084, 20.157596], [8.082852, 6.587328, 21.085466], [10.314947, 7.867497, 21.99138], [7.7901, 4.522904, 0.463664], [10.022194, 5.803073, 1.369579], [12.243744, 7.098316, 2.297448], [7.79404, 4.513653, 3.242795], [10.017175, 5.80853, 3.949485], [12.32082, 6.968448, 5.155797], [7.937814, 6.837896, 16.075356], [7.942166, 4.258931, 15.353528], [10.163815, 5.556164, 14.428457], [7.940323, 6.832996, 13.498294], [7.937178, 4.267615, 12.601157], [10.16582, 5.552866, 11.690782], [7.939227, 6.837535, 10.764262], [7.939704, 4.263492, 9.853887], [10.164723, 5.557404, 8.95675], [7.941232, 6.834237, 8.026587], [7.934716, 4.272176, 7.101516], [10.167233, 5.552505, 6.379689]]}}, {"cell": "Σ3(111) tilt boundary with one Ta", "site": "in place of one Mo, 0.0 Å from site 3, 14 neighbours at 2.78–3.32 Å and the next at 4.46", "energy_from_the_grain_eV": -0.009, "k_mesh": [5, 5, 2], "energy_eV": -481848.7899871612, "stress_GPa": [[1.7716, -0.0047, 0.0876], [-0.0047, 1.7548, -0.1947], [0.0876, -0.1947, 0.5075]], "total_site_moment_bohr_magnetons": 0.0, "start_made_by": "relaxation in the learned potential PET-OMat", "start_angstrom": {"symbols": ["Mo", "Mo", "Mo", "Mo", "Mo", "Mo", "Mo", "Mo", "Mo", "Mo", "Mo", "Mo", "Mo", "Mo", "Mo", "Mo", "Mo", "Mo", "Mo", "Mo", "Mo", "Mo", "Mo", "Mo", "Mo", "Mo", "Mo", "Mo", "Mo", "Mo", "Mo", "Mo", "Mo", "Mo", "Mo", "Mo", "Mo", "Mo", "Mo", "Mo", "Mo", "Mo", "Mo", "Mo", "Mo", "Mo", "Mo", "Mo", "Ta", "Mo", "Mo", "Mo", "Mo", "Mo", "Mo", "Mo", "Mo", "Mo", "Mo", "Mo", "Mo", "Mo", "Mo", "Mo", "Mo", "Mo", "Mo", "Mo", "Mo", "Mo", "Mo", "Mo", "Mo", "Mo", "Mo", "Mo", "Mo", "Mo", "Mo", "Mo", "Mo", "Mo", "Mo", "Mo", "Mo", "Mo", "Mo", "Mo", "Mo", "Mo", "Mo", "Mo", "Mo", "Mo", "Mo", "Mo"], "cell": [[8.912657, 0.0, 0.0], [4.456328, 7.718587, 0.0], [-1.931076, 0.771859, 22.430559]], "positions": [[-0.898622, 1.553336, 17.30411], [1.371549, 2.761509, 18.524166], [3.619136, 4.043478, 19.225797], [-0.832181, 1.453265, 20.176199], [1.388505, 2.753834, 21.099055], [3.623698, 4.034789, 22.004681], [1.098941, 0.685401, 0.474372], [3.331339, 1.965545, 1.380075], [5.553298, 3.258669, 2.305705], [1.104161, 0.674239, 3.253559], [3.32777, 1.969683, 3.95793], [5.637219, 3.114247, 5.161951], [1.255777, 2.969454, 16.085705], [5.721414, 8.103856, 15.347803], [3.489141, 1.679551, 14.414483], [1.261236, 2.961119, 13.49883], [5.714656, 8.11201, 12.59767], [3.488345, 1.680753, 11.697016], [1.261424, 2.966, 10.764563], [1.262872, 0.393361, 9.855744], [3.486443, 1.68794, 8.957336], [1.262904, 2.965175, 8.029326], [1.255722, 0.404842, 7.10295], [3.488263, 1.685589, 6.383541], [1.341007, 5.433991, 17.302788], [3.623987, 6.609969, 18.514443], [5.847185, 7.901045, 19.228167], [1.399741, 5.321356, 20.174444], [3.619952, 6.610207, 21.094786], [5.849519, 7.889223, 22.005011], [3.327337, 4.545579, 0.474252], [5.559529, 5.824911, 1.38028], [7.782805, 7.120005, 2.306073], [3.332488, 4.53357, 3.252943], [5.556011, 5.828656, 3.957075], [7.865349, 6.972795, 5.162542], [3.490663, 6.821623, 16.076685], [3.494283, 4.24604, 15.345565], [5.710823, 5.542075, 14.420065], [3.491211, 6.82012, 13.498332], [3.488499, 4.255395, 12.59697], [5.716141, 5.539973, 11.689697], [3.489817, 6.825249, 10.76269], [3.490233, 4.250893, 9.855599], [5.714549, 5.546957, 8.957718], [3.490873, 6.824419, 8.029572], [3.483834, 4.264287, 7.102764], [5.716198, 5.545285, 6.383053], [3.559245, 1.56802, 17.304408], [5.867615, 2.755583, 18.514121], [8.07284, 4.046538, 19.218028], [3.624771, 1.459975, 20.183973], [5.849828, 2.753935, 21.096522], [8.079763, 4.031722, 22.002435], [5.555601, 0.685701, 0.466537], [7.787559, 1.965711, 1.379147], [10.009616, 3.25995, 2.306817], [5.560472, 0.673944, 3.254938], [7.783705, 1.969589, 3.957508], [10.093627, 3.114048, 5.162077], [5.732775, 2.974756, 16.077666], [10.178439, 8.103341, 15.34922], [7.945371, 1.677966, 14.423948], [5.722608, 2.960818, 13.496121], [10.175803, 8.111596, 12.597899], [7.945239, 1.680381, 11.690138], [5.718425, 2.965821, 10.763912], [5.717319, 0.393449, 9.855614], [7.943029, 1.687668, 8.958073], [5.719344, 2.965059, 8.029126], [5.712496, 0.404896, 7.102806], [7.944895, 1.68566, 6.382833], [5.773506, 5.434657, 17.303116], [8.08217, 6.600818, 18.506331], [10.305401, 7.900761, 19.230487], [5.851281, 5.320024, 20.173171], [8.075405, 6.608262, 21.093914], [10.309813, 7.889479, 22.005522], [7.783825, 4.545385, 0.474133], [10.015808, 5.82483, 1.378499], [12.23673, 7.120119, 2.306163], [7.788791, 4.533618, 3.252832], [10.012415, 5.828649, 3.957466], [12.32188, 6.972964, 5.162131], [7.944829, 6.793162, 16.067905], [7.952179, 4.240099, 15.355278], [10.17691, 5.540586, 14.421623], [7.948226, 6.81608, 13.493753], [7.94509, 4.253099, 12.599562], [10.173545, 5.539676, 11.689786], [7.946312, 6.825025, 10.763228], [7.946434, 4.252006, 9.854828], [10.171166, 5.546903, 8.957863], [7.947284, 6.824316, 8.029347], [7.940238, 4.264071, 7.10306], [10.17255, 5.545208, 6.382953]]}, "relaxed_by_dft_angstrom": {"symbols": ["Mo", "Mo", "Mo", "Mo", "Mo", "Mo", "Mo", "Mo", "Mo", "Mo", "Mo", "Mo", "Mo", "Mo", "Mo", "Mo", "Mo", "Mo", "Mo", "Mo", "Mo", "Mo", "Mo", "Mo", "Mo", "Mo", "Mo", "Mo", "Mo", "Mo", "Mo", "Mo", "Mo", "Mo", "Mo", "Mo", "Mo", "Mo", "Mo", "Mo", "Mo", "Mo", "Mo", "Mo", "Mo", "Mo", "Mo", "Mo", "Ta", "Mo", "Mo", "Mo", "Mo", "Mo", "Mo", "Mo", "Mo", "Mo", "Mo", "Mo", "Mo", "Mo", "Mo", "Mo", "Mo", "Mo", "Mo", "Mo", "Mo", "Mo", "Mo", "Mo", "Mo", "Mo", "Mo", "Mo", "Mo", "Mo", "Mo", "Mo", "Mo", "Mo", "Mo", "Mo", "Mo", "Mo", "Mo", "Mo", "Mo", "Mo", "Mo", "Mo", "Mo", "Mo", "Mo", "Mo"], "cell": [[8.912657, 0.0, 0.0], [4.456328, 7.718587, 0.0], [-1.931076, 0.771859, 22.430559]], "positions": [[-0.899658, 1.557313, 17.30315], [1.364733, 2.767092, 18.529045], [3.616907, 4.040959, 19.229281], [-0.834766, 1.455179, 20.178696], [1.386983, 2.75626, 21.102328], [3.621917, 4.037712, 22.008337], [1.097252, 0.689192, 0.476584], [3.331728, 1.967032, 1.38388], [5.552914, 3.261362, 2.306136], [1.10327, 0.675604, 3.259993], [3.32807, 1.970981, 3.957869], [5.636066, 3.116602, 5.161639], [1.257975, 2.964516, 16.083151], [5.725408, 8.10128, 15.344562], [3.491193, 1.675811, 14.413317], [1.263285, 2.959308, 13.496097], [5.716499, 8.108784, 12.594757], [3.490435, 1.678535, 11.69342], [1.263469, 2.964042, 10.760859], [1.263899, 0.391819, 9.855341], [3.486975, 1.686814, 8.953941], [1.263457, 2.963702, 8.026615], [1.255208, 0.403109, 7.096923], [3.488712, 1.683907, 6.382178], [1.33811, 5.433158, 17.30383], [3.621803, 6.610244, 18.516057], [5.846933, 7.904367, 19.232136], [1.398248, 5.326388, 20.177973], [3.619783, 6.611585, 21.097239], [5.847672, 7.892961, 22.007751], [3.325446, 4.54961, 0.476811], [5.558441, 5.827678, 1.383827], [7.782105, 7.122636, 2.306966], [3.331228, 4.534872, 3.258928], [5.556348, 5.829047, 3.957972], [7.86371, 6.974635, 5.162305], [3.492789, 6.820029, 16.075149], [3.495772, 4.243112, 15.342124], [5.712514, 5.53881, 14.416192], [3.492733, 6.819476, 13.496363], [3.490753, 4.253048, 12.595022], [5.718156, 5.537536, 11.688417], [3.491442, 6.822995, 10.759738], [3.491095, 4.249465, 9.854946], [5.715532, 5.545636, 8.954855], [3.491317, 6.823171, 8.028316], [3.483869, 4.262957, 7.096624], [5.716466, 5.544297, 6.383565], [3.557138, 1.567625, 17.301993], [5.866553, 2.759163, 18.517984], [8.070102, 4.047364, 19.23309], [3.621925, 1.46355, 20.18019], [5.849273, 2.756146, 21.100015], [8.078369, 4.034815, 22.006414], [5.55448, 0.689026, 0.470246], [7.786337, 1.967315, 1.383486], [10.009334, 3.262014, 2.308938], [5.559954, 0.674992, 3.263205], [7.78381, 1.971239, 3.958317], [10.091953, 3.115764, 5.161371], [5.735815, 2.970707, 16.073838], [10.178237, 8.101884, 15.347645], [7.948322, 1.67512, 14.418441], [5.724648, 2.95932, 13.493585], [10.177587, 8.108806, 12.594263], [7.94701, 1.678383, 11.687955], [5.718709, 2.963923, 10.760055], [5.718515, 0.391815, 9.855525], [7.94358, 1.685999, 8.956137], [5.719443, 2.96377, 8.027121], [5.71198, 0.403072, 7.097036], [7.944528, 1.683954, 6.383025], [5.775723, 5.432817, 17.304807], [8.078609, 6.601847, 18.510074], [10.301928, 7.902705, 19.235774], [5.848969, 5.323919, 20.177153], [8.07453, 6.610463, 21.097733], [10.308563, 7.893178, 22.007277], [7.782912, 4.548992, 0.477057], [10.015121, 5.827909, 1.382969], [12.236078, 7.12258, 2.307848], [7.787655, 4.535005, 3.258286], [10.0117, 5.829272, 3.958455], [12.32082, 6.974476, 5.161684], [7.948138, 6.787828, 16.06407], [7.95359, 4.237593, 15.343401], [10.180547, 5.53666, 14.417148], [7.950367, 6.813564, 13.491515], [7.94695, 4.250703, 12.596701], [10.175422, 5.537283, 11.688226], [7.947496, 6.824462, 10.75962], [7.947509, 4.250515, 9.853832], [10.171742, 5.54562, 8.955742], [7.947977, 6.823503, 8.027692], [7.940087, 4.262145, 7.099378], [10.172993, 5.543759, 6.38338]]}}, {"cell": "Σ3(111) tilt boundary with one Ta", "site": "in place of one Mo, 0.1 Å from site 2, 13 neighbours at 2.71–3.26 Å and the next at 3.78", "energy_from_the_grain_eV": 0.009, "k_mesh": [5, 5, 2], "energy_eV": -481848.77331796003, "stress_GPa": [[1.8009, 0.0004, -0.0245], [0.0004, 1.7752, -0.0324], [-0.0245, -0.0324, 0.6865]], "total_site_moment_bohr_magnetons": 0.0, "start_made_by": "relaxation in the learned potential PET-OMat", "start_angstrom": {"symbols": ["Mo", "Mo", "Mo", "Mo", "Mo", "Mo", "Mo", "Mo", "Mo", "Mo", "Mo", "Mo", "Mo", "Mo", "Mo", "Mo", "Mo", "Mo", "Mo", "Mo", "Mo", "Mo", "Mo", "Mo", "Mo", "Mo", "Mo", "Mo", "Mo", "Mo", "Mo", "Mo", "Mo", "Mo", "Mo", "Mo", "Mo", "Mo", "Mo", "Mo", "Mo", "Mo", "Mo", "Mo", "Mo", "Mo", "Mo", "Mo", "Mo", "Mo", "Mo", "Mo", "Mo", "Mo", "Mo", "Mo", "Mo", "Mo", "Mo", "Mo", "Mo", "Mo", "Mo", "Mo", "Mo", "Mo", "Mo", "Mo", "Mo", "Mo", "Mo", "Mo", "Mo", "Mo", "Mo", "Mo", "Mo", "Mo", "Mo", "Mo", "Mo", "Ta", "Mo", "Mo", "Mo", "Mo", "Mo", "Mo", "Mo", "Mo", "Mo", "Mo", "Mo", "Mo", "Mo", "Mo"], "cell": [[8.912657, 0.0, 0.0], [4.456328, 7.718587, 0.0], [-1.931076, 0.771859, 22.430559]], "positions": [[-0.898719, 1.566787, 17.302359], [1.408581, 2.732028, 18.507245], [3.632008, 4.026707, 19.213742], [-0.819542, 1.441421, 20.160113], [1.402746, 2.738058, 21.084079], [3.633013, 4.016312, 21.992419], [1.110347, 0.674211, 0.457364], [3.341213, 1.955486, 1.370446], [5.55754, 3.245496, 2.297868], [1.122649, 0.670103, 3.231488], [3.337926, 1.959633, 3.963532], [5.63141, 3.096207, 5.163683], [1.249937, 2.979697, 16.078054], [5.711088, 8.118712, 15.358258], [3.476205, 1.696535, 14.43336], [1.253409, 2.972781, 13.503117], [5.706347, 8.125067, 12.606486], [3.47909, 1.69188, 11.696353], [1.253587, 2.975719, 10.771414], [1.252006, 0.39999, 9.860494], [3.4784, 1.696277, 8.962192], [1.258858, 2.969607, 8.039757], [1.244197, 0.406517, 7.106104], [3.479375, 1.694252, 6.390728], [1.329199, 5.425323, 17.302443], [3.640086, 6.589433, 18.508773], [5.859999, 7.885643, 19.213853], [1.409929, 5.303224, 20.160459], [3.627586, 6.598933, 21.085027], [5.863627, 7.880164, 21.992272], [3.337881, 4.532075, 0.458409], [5.580947, 5.80692, 1.374328], [7.792407, 7.116342, 2.295494], [3.342746, 4.516153, 3.2352], [5.510977, 5.852715, 3.965704], [7.871002, 6.995294, 5.161297], [3.477102, 6.83954, 16.079039], [3.482917, 4.259673, 15.358396], [5.704275, 5.555907, 14.434189], [3.481417, 6.832072, 13.502421], [3.478631, 4.266757, 12.60633], [5.707217, 5.55109, 11.696052], [3.480708, 6.835082, 10.768938], [3.481866, 4.262975, 9.859695], [5.706417, 5.555139, 8.961265], [3.483795, 6.829402, 8.025298], [3.477657, 4.278014, 7.103034], [5.728339, 5.539473, 6.379366], [3.557505, 1.566607, 17.302357], [5.865252, 2.735239, 18.509021], [8.087879, 4.026786, 19.214219], [3.639503, 1.441242, 20.159629], [5.859358, 2.734493, 21.084705], [8.093789, 4.016595, 21.992905], [5.566491, 0.673833, 0.455389], [7.798706, 1.969271, 1.380594], [10.026166, 3.245846, 2.301928], [5.561061, 0.671152, 3.225855], [7.791431, 1.893954, 3.969196], [10.102029, 3.101108, 5.163871], [5.706005, 2.979394, 16.078703], [10.167588, 8.118778, 15.357931], [7.932587, 1.696531, 14.433453], [5.70925, 2.973067, 13.503132], [10.162951, 8.125421, 12.606293], [7.935351, 1.691909, 11.697773], [5.707938, 2.975869, 10.770669], [5.710824, 0.400591, 9.86006], [7.934751, 1.695457, 8.966236], [5.707381, 2.970457, 8.037452], [5.709392, 0.40741, 7.105034], [7.939543, 1.708594, 6.402215], [5.785701, 5.425811, 17.299477], [8.090013, 6.588993, 18.50895], [10.316227, 7.885791, 19.208244], [5.866081, 5.301257, 20.172105], [8.090557, 6.598503, 21.084794], [10.319234, 7.877851, 21.997019], [7.795011, 4.532948, 0.445772], [10.014819, 5.805876, 1.377934], [12.248411, 7.109024, 2.266845], [7.796992, 4.528446, 3.362873], [10.078265, 5.856437, 3.969294], [12.317441, 6.979485, 5.142764], [7.935001, 6.839577, 16.078911], [7.939505, 4.259523, 15.358383], [10.160864, 5.555507, 14.433352], [7.93772, 6.83241, 13.503128], [7.934589, 4.266626, 12.606976], [10.163549, 5.551055, 11.696936], [7.936868, 6.83637, 10.770103], [7.937549, 4.261634, 9.86305], [10.162814, 5.554934, 8.963701], [7.938763, 6.836365, 8.036604], [7.932234, 4.269684, 7.11565], [10.147876, 5.536649, 6.391485]]}, "relaxed_by_dft_angstrom": {"symbols": ["Mo", "Mo", "Mo", "Mo", "Mo", "Mo", "Mo", "Mo", "Mo", "Mo", "Mo", "Mo", "Mo", "Mo", "Mo", "Mo", "Mo", "Mo", "Mo", "Mo", "Mo", "Mo", "Mo", "Mo", "Mo", "Mo", "Mo", "Mo", "Mo", "Mo", "Mo", "Mo", "Mo", "Mo", "Mo", "Mo", "Mo", "Mo", "Mo", "Mo", "Mo", "Mo", "Mo", "Mo", "Mo", "Mo", "Mo", "Mo", "Mo", "Mo", "Mo", "Mo", "Mo", "Mo", "Mo", "Mo", "Mo", "Mo", "Mo", "Mo", "Mo", "Mo", "Mo", "Mo", "Mo", "Mo", "Mo", "Mo", "Mo", "Mo", "Mo", "Mo", "Mo", "Mo", "Mo", "Mo", "Mo", "Mo", "Mo", "Mo", "Mo", "Ta", "Mo", "Mo", "Mo", "Mo", "Mo", "Mo", "Mo", "Mo", "Mo", "Mo", "Mo", "Mo", "Mo", "Mo"], "cell": [[8.912657, 0.0, 0.0], [4.456328, 7.718587, 0.0], [-1.931076, 0.771859, 22.430559]], "positions": [[-0.898459, 1.568626, 17.302379], [1.405366, 2.735569, 18.506492], [3.629877, 4.028958, 19.213629], [-0.822359, 1.444414, 20.158725], [1.401926, 2.739486, 21.084347], [3.631218, 4.018019, 21.991694], [1.110348, 0.67744, 0.457647], [3.339977, 1.95605, 1.368193], [5.555986, 3.244294, 2.297721], [1.120143, 0.671804, 3.228716], [3.336583, 1.962255, 3.960194], [5.631213, 3.100806, 5.161447], [1.253065, 2.974773, 16.076264], [5.713274, 8.114459, 15.360929], [3.477568, 1.693477, 14.430016], [1.255559, 2.970938, 13.504438], [5.706843, 8.12312, 12.606351], [3.480527, 1.690028, 11.69697], [1.255654, 2.974914, 10.771152], [1.251339, 0.398656, 9.861176], [3.479472, 1.695848, 8.956652], [1.263987, 2.967764, 8.043543], [1.243462, 0.405326, 7.099096], [3.484302, 1.687753, 6.388695], [1.328416, 5.426269, 17.300707], [3.640463, 6.591993, 18.510376], [5.858117, 7.888618, 19.21459], [1.407919, 5.307589, 20.158592], [3.624342, 6.601571, 21.082869], [5.862119, 7.882717, 21.991379], [3.336403, 4.53248, 0.458847], [5.581213, 5.80645, 1.374139], [7.791684, 7.117581, 2.295003], [3.339339, 4.516209, 3.231226], [5.501212, 5.855673, 3.967601], [7.870745, 6.988838, 5.165264], [3.477235, 6.835523, 16.08058], [3.485958, 4.256229, 15.36048], [5.706099, 5.55281, 14.433064], [3.48355, 6.830069, 13.503264], [3.479975, 4.265487, 12.606167], [5.709032, 5.549589, 11.698722], [3.481644, 6.834328, 10.768657], [3.483163, 4.263695, 9.860832], [5.705297, 5.555952, 8.96244], [3.485247, 6.827798, 8.016018], [3.479098, 4.27546, 7.094622], [5.739419, 5.535624, 6.381286], [3.557007, 1.568046, 17.301794], [5.86179, 2.742932, 18.510816], [8.085763, 4.029131, 19.213803], [3.637871, 1.444505, 20.157838], [5.858452, 2.733379, 21.083528], [8.092869, 4.018067, 21.992806], [5.564268, 0.676308, 0.455747], [7.798131, 1.975575, 1.383973], [10.02438, 3.246462, 2.304517], [5.560776, 0.67025, 3.223044], [7.788858, 1.88634, 3.972946], [10.102983, 3.103211, 5.163484], [5.708568, 2.971306, 16.078054], [10.170128, 8.11536, 15.357203], [7.935361, 1.693247, 14.432127], [5.710188, 2.971508, 13.504556], [10.164912, 8.123518, 12.606233], [7.936534, 1.691069, 11.700376], [5.707322, 2.975055, 10.771169], [5.713943, 0.399097, 9.8609], [7.936116, 1.692546, 8.96937], [5.707218, 2.970344, 8.041316], [5.714195, 0.405353, 7.100161], [7.941768, 1.717988, 6.409105], [5.786292, 5.425848, 17.301734], [8.083226, 6.591941, 18.510731], [10.314552, 7.887667, 19.201745], [5.864521, 5.304515, 20.171217], [8.092231, 6.601321, 21.083303], [10.317422, 7.881342, 21.994459], [7.793254, 4.53537, 0.449142], [10.011123, 5.804294, 1.379351], [12.247309, 7.11038, 2.258367], [7.78929, 4.536925, 3.370873], [10.083059, 5.859191, 3.972718], [12.311558, 6.986437, 5.117634], [7.940246, 6.835618, 16.079083], [7.940504, 4.256233, 15.358773], [10.163006, 5.551824, 14.431714], [7.938623, 6.831005, 13.504862], [7.935414, 4.26459, 12.607746], [10.16403, 5.549555, 11.699613], [7.937732, 6.837253, 10.771906], [7.938567, 4.260983, 9.865752], [10.166561, 5.555555, 8.965803], [7.939865, 6.835601, 8.042484], [7.934802, 4.267892, 7.136991], [10.140059, 5.531918, 6.39685]]}}, {"cell": "Σ3(111) tilt boundary with one Ta", "site": "in place of one Mo, 0.0 Å from site 4, 14 neighbours at 2.75–3.17 Å and the next at 4.45", "energy_from_the_grain_eV": 0.036, "k_mesh": [5, 5, 2], "energy_eV": -481848.7463588521, "stress_GPa": [[1.7315, -0.0127, 0.0011], [-0.0127, 1.7092, -0.0508], [0.0011, -0.0508, 0.6875]], "total_site_moment_bohr_magnetons": 0.0, "start_made_by": "relaxation in the learned potential PET-OMat", "start_angstrom": {"symbols": ["Mo", "Mo", "Mo", "Mo", "Mo", "Mo", "Mo", "Mo", "Mo", "Mo", "Mo", "Mo", "Mo", "Mo", "Mo", "Mo", "Mo", "Mo", "Mo", "Mo", "Mo", "Mo", "Mo", "Mo", "Mo", "Mo", "Mo", "Mo", "Mo", "Mo", "Mo", "Mo", "Mo", "Mo", "Mo", "Mo", "Mo", "Mo", "Mo", "Mo", "Mo", "Mo", "Mo", "Mo", "Mo", "Mo", "Mo", "Mo", "Mo", "Mo", "Mo", "Mo", "Mo", "Mo", "Mo", "Mo", "Mo", "Mo", "Mo", "Mo", "Mo", "Mo", "Mo", "Mo", "Mo", "Mo", "Mo", "Mo", "Mo", "Mo", "Mo", "Mo", "Mo", "Mo", "Mo", "Mo", "Mo", "Mo", "Mo", "Mo", "Ta", "Mo", "Mo", "Mo", "Mo", "Mo", "Mo", "Mo", "Mo", "Mo", "Mo", "Mo", "Mo", "Mo", "Mo", "Mo"], "cell": [[8.912657, 0.0, 0.0], [4.456328, 7.718587, 0.0], [-1.931076, 0.771859, 22.430559]], "positions": [[-0.899729, 1.565304, 17.30217], [1.408825, 2.72968, 18.504932], [3.631502, 4.024438, 19.211562], [-0.816486, 1.440769, 20.154037], [1.403004, 2.734651, 21.085281], [3.631765, 4.013123, 21.986849], [1.112039, 0.670659, 0.462721], [3.342115, 1.950447, 1.363535], [5.563231, 3.244938, 2.301461], [1.136559, 0.672874, 3.258106], [3.337818, 1.956291, 3.945803], [5.641396, 3.113897, 5.172855], [1.249501, 2.981592, 16.077173], [5.711281, 8.120892, 15.35753], [3.476111, 1.698667, 14.433582], [1.253096, 2.975453, 13.502201], [5.706669, 8.128581, 12.606282], [3.478842, 1.69506, 11.696341], [1.252179, 2.979732, 10.770496], [1.252875, 0.40556, 9.861102], [3.477825, 1.699979, 8.962939], [1.2548, 2.976569, 8.036631], [1.251861, 0.416318, 7.110465], [3.478968, 1.696882, 6.381388], [1.329392, 5.426366, 17.302575], [3.636408, 6.589224, 18.505972], [5.859848, 7.883824, 19.211438], [1.409748, 5.297213, 20.154204], [3.635354, 6.591794, 21.083825], [5.863324, 7.877745, 21.986712], [3.33865, 4.526968, 0.462708], [5.587404, 5.800476, 1.369572], [7.792028, 7.105477, 2.301179], [3.342881, 4.496264, 3.2583], [5.573191, 5.810244, 3.961051], [7.866218, 6.968731, 5.170471], [3.478524, 6.840508, 16.077383], [3.48298, 4.261282, 15.357775], [5.704328, 5.557852, 14.433142], [3.481229, 6.834841, 13.501576], [3.478191, 4.268813, 12.606334], [5.707183, 5.554234, 11.697142], [3.480409, 6.838995, 10.771205], [3.481099, 4.265073, 9.861061], [5.706112, 5.559224, 8.964031], [3.482954, 6.835754, 8.033837], [3.476839, 4.271563, 7.111109], [5.71003, 5.554385, 6.390025], [3.55814, 1.56555, 17.302144], [5.864908, 2.72991, 18.506188], [8.088328, 4.024442, 19.211254], [3.636321, 1.440626, 20.154341], [5.859385, 2.739612, 21.083942], [8.095113, 4.013107, 21.987006], [5.565747, 0.670688, 0.462574], [7.798264, 1.970427, 1.367597], [10.021231, 3.244511, 2.301723], [5.549364, 0.673096, 3.256798], [7.794106, 1.962717, 3.960671], [10.089981, 3.114433, 5.174478], [5.706138, 2.981107, 16.077987], [10.167606, 8.120412, 15.357454], [7.932425, 1.698522, 14.433154], [5.709271, 2.975329, 13.502516], [10.162357, 8.128629, 12.606097], [7.935126, 1.695254, 11.69699], [5.708705, 2.979564, 10.770554], [5.709455, 0.405598, 9.860628], [7.934261, 1.699109, 8.963261], [5.710085, 2.976012, 8.036351], [5.700348, 0.417297, 7.108014], [7.936852, 1.695841, 6.388828], [5.785367, 5.425291, 17.302151], [8.093224, 6.58911, 18.506023], [10.316059, 7.883924, 19.219881], [5.866229, 5.299042, 20.157782], [8.0833, 6.591769, 21.083823], [10.319845, 7.874223, 21.979055], [7.795056, 4.528848, 0.46843], [10.009315, 5.8005, 1.368575], [12.250301, 7.102367, 2.313309], [7.798438, 4.519382, 3.255169], [10.014572, 5.810194, 3.959898], [12.327351, 6.963548, 5.204062], [7.934027, 6.840494, 16.077767], [7.939359, 4.261305, 15.357625], [10.160911, 5.558096, 14.433297], [7.937723, 6.835007, 13.502446], [7.934739, 4.269152, 12.606431], [10.163194, 5.554306, 11.697], [7.936873, 6.838936, 10.77039], [7.937551, 4.264956, 9.86094], [10.162975, 5.55958, 8.963225], [7.939138, 6.836893, 8.035719], [7.933164, 4.274241, 7.110935], [10.164616, 5.555022, 6.38835]]}, "relaxed_by_dft_angstrom": {"symbols": ["Mo", "Mo", "Mo", "Mo", "Mo", "Mo", "Mo", "Mo", "Mo", "Mo", "Mo", "Mo", "Mo", "Mo", "Mo", "Mo", "Mo", "Mo", "Mo", "Mo", "Mo", "Mo", "Mo", "Mo", "Mo", "Mo", "Mo", "Mo", "Mo", "Mo", "Mo", "Mo", "Mo", "Mo", "Mo", "Mo", "Mo", "Mo", "Mo", "Mo", "Mo", "Mo", "Mo", "Mo", "Mo", "Mo", "Mo", "Mo", "Mo", "Mo", "Mo", "Mo", "Mo", "Mo", "Mo", "Mo", "Mo", "Mo", "Mo", "Mo", "Mo", "Mo", "Mo", "Mo", "Mo", "Mo", "Mo", "Mo", "Mo", "Mo", "Mo", "Mo", "Mo", "Mo", "Mo", "Mo", "Mo", "Mo", "Mo", "Mo", "Ta", "Mo", "Mo", "Mo", "Mo", "Mo", "Mo", "Mo", "Mo", "Mo", "Mo", "Mo", "Mo", "Mo", "Mo", "Mo"], "cell": [[8.912657, 0.0, 0.0], [4.456328, 7.718587, 0.0], [-1.931076, 0.771859, 22.430559]], "positions": [[-0.899688, 1.566307, 17.302861], [1.406076, 2.731303, 18.506696], [3.629423, 4.024454, 19.2126], [-0.817623, 1.442068, 20.153474], [1.402567, 2.734667, 21.082989], [3.629678, 4.013721, 21.986808], [1.108806, 0.670805, 0.462262], [3.3417, 1.951202, 1.366058], [5.564844, 3.247279, 2.301766], [1.131413, 0.674249, 3.253388], [3.336829, 1.957253, 3.943427], [5.639184, 3.113526, 5.176041], [1.252604, 2.978123, 16.077334], [5.713317, 8.119093, 15.358211], [3.478125, 1.697093, 14.43299], [1.254332, 2.974831, 13.503031], [5.707612, 8.127565, 12.606567], [3.479561, 1.694453, 11.697699], [1.252942, 2.979124, 10.77078], [1.253652, 0.404898, 9.861514], [3.478763, 1.699246, 8.961494], [1.255113, 2.975601, 8.038327], [1.250973, 0.414171, 7.111226], [3.480199, 1.696323, 6.374247], [1.32966, 5.427231, 17.303474], [3.633577, 6.590381, 18.507068], [5.858335, 7.884795, 19.212067], [1.408424, 5.298485, 20.153209], [3.636057, 6.591421, 21.085467], [5.862164, 7.880161, 21.987227], [3.337761, 4.530566, 0.462014], [5.587774, 5.800467, 1.367109], [7.791381, 7.104099, 2.301702], [3.340438, 4.499971, 3.252503], [5.568342, 5.814339, 3.960499], [7.86563, 6.97405, 5.172318], [3.481635, 6.837504, 16.07686], [3.484921, 4.259422, 15.358594], [5.706219, 5.556306, 14.432013], [3.482405, 6.834336, 13.503409], [3.479219, 4.268156, 12.606654], [5.707437, 5.553845, 11.698673], [3.480787, 6.839001, 10.771262], [3.481766, 4.264548, 9.861715], [5.706085, 5.558849, 8.96467], [3.482345, 6.835421, 8.034936], [3.47751, 4.27124, 7.113379], [5.710907, 5.551431, 6.390229], [3.558143, 1.566615, 17.302303], [5.862631, 2.729689, 18.507404], [8.087013, 4.024496, 19.212698], [3.63416, 1.44229, 20.153724], [5.858588, 2.741509, 21.083777], [8.0956, 4.01317, 21.986578], [5.567716, 0.670126, 0.462375], [7.797392, 1.973274, 1.36386], [10.017813, 3.247391, 2.302466], [5.550115, 0.673778, 3.253916], [7.792555, 1.956724, 3.954832], [10.090849, 3.114321, 5.179819], [5.708785, 2.979192, 16.077418], [10.169514, 8.118761, 15.360529], [7.934284, 1.69717, 14.432535], [5.710999, 2.974521, 13.503617], [10.163504, 8.127609, 12.606681], [7.936044, 1.694103, 11.698216], [5.709208, 2.979005, 10.77055], [5.709396, 0.405101, 9.861591], [7.934854, 1.698085, 8.962748], [5.710681, 2.974643, 8.037492], [5.703898, 0.414122, 7.107907], [7.938402, 1.698301, 6.386748], [5.785668, 5.426144, 17.303573], [8.091956, 6.59055, 18.507109], [10.314505, 7.883951, 19.222603], [5.864725, 5.300566, 20.160752], [8.081146, 6.591409, 21.084448], [10.318988, 7.875061, 21.971307], [7.794659, 4.52964, 0.470412], [10.006692, 5.800434, 1.365013], [12.250314, 7.100788, 2.314175], [7.797247, 4.521611, 3.262763], [10.019297, 5.815944, 3.956887], [12.323424, 6.971517, 5.18942], [7.936017, 6.837398, 16.077042], [7.941643, 4.259422, 15.359652], [10.16253, 5.556576, 14.432789], [7.939207, 6.834084, 13.50336], [7.935534, 4.26846, 12.60651], [10.164558, 5.553805, 11.698382], [7.937529, 6.838962, 10.770215], [7.937625, 4.265033, 9.86233], [10.163715, 5.558888, 8.963358], [7.940064, 6.83685, 8.035442], [7.933154, 4.272673, 7.118029], [10.163697, 5.550047, 6.386706]]}}, {"cell": "clean Σ5(310) tilt boundary", "k_mesh": [4, 3, 2], "energy_eV": -536478.7036538422, "stress_GPa": [[3.341, 0.0, -0.0], [0.0, 1.9473, -0.0], [-0.0, -0.0, 0.4191]], "total_site_moment_bohr_magnetons": 0.0, "start_made_by": "relaxation in the learned potential PET-OMat", "start_angstrom": {"symbols": ["Mo", "Mo", "Mo", "Mo", "Mo", "Mo", "Mo", "Mo", "Mo", "Mo", "Mo", "Mo", "Mo", "Mo", "Mo", "Mo", "Mo", "Mo", "Mo", "Mo", "Mo", "Mo", "Mo", "Mo", "Mo", "Mo", "Mo", "Mo", "Mo", "Mo", "Mo", "Mo", "Mo", "Mo", "Mo", "Mo", "Mo", "Mo", "Mo", "Mo", "Mo", "Mo", "Mo", "Mo", "Mo", "Mo", "Mo", "Mo", "Mo", "Mo", "Mo", "Mo", "Mo", "Mo", "Mo", "Mo", "Mo", "Mo", "Mo", "Mo", "Mo", "Mo", "Mo", "Mo", "Mo", "Mo", "Mo", "Mo", "Mo", "Mo", "Mo", "Mo", "Mo", "Mo", "Mo", "Mo", "Mo", "Mo", "Mo", "Mo", "Mo", "Mo", "Mo", "Mo", "Mo", "Mo", "Mo", "Mo", "Mo", "Mo", "Mo", "Mo", "Mo", "Mo", "Mo", "Mo", "Mo", "Mo", "Mo", "Mo", "Mo", "Mo", "Mo", "Mo", "Mo", "Mo", "Mo", "Mo"], "cell": [[9.4533, 0.0, 0.0], [0.0, 9.964653, 0.0], [0.0, 0.0, 18.447028]], "positions": [[1.595761, 3.231498, 14.533209], [3.253524, 1.236072, 15.439747], [3.229547, 4.246029, 16.446156], [1.664673, 2.236497, 17.459469], [0.089123, 0.262707, 18.42249], [3.229547, 3.235501, 0.988775], [1.677974, 1.263132, 1.995184], [1.595761, 4.250032, 2.901722], [3.5426, 2.213315, 4.105708], [1.96705, 0.285889, 13.329222], [2.338338, 3.231498, 12.125236], [0.680576, 1.236072, 11.218698], [3.855652, 4.246029, 10.212289], [2.269427, 2.236497, 9.198976], [0.693877, 0.262707, 8.235955], [3.855652, 3.235501, 7.222642], [2.256126, 1.263132, 6.216233], [2.338338, 4.250032, 5.309695], [3.171311, 8.213825, 14.533209], [4.829074, 6.218399, 15.439747], [4.805097, 9.228356, 16.446156], [3.240223, 7.218823, 17.459469], [1.664673, 5.245033, 18.42249], [4.805097, 8.217828, 0.988775], [3.253524, 6.245458, 1.995184], [3.171311, 9.232358, 2.901722], [5.11815, 7.195641, 4.105708], [3.5426, 5.268216, 13.329222], [3.913888, 8.213825, 12.125236], [2.256126, 6.218399, 11.218698], [5.431202, 9.228356, 10.212289], [3.844977, 7.218823, 9.198976], [2.269427, 5.245033, 8.235955], [5.431202, 8.217828, 7.222642], [3.831676, 6.245458, 6.216233], [3.913888, 9.232358, 5.309695], [4.746861, 3.231498, 14.533209], [6.404624, 1.236072, 15.439747], [6.380647, 4.246029, 16.446156], [4.815773, 2.236497, 17.459469], [3.240223, 0.262707, 18.42249], [6.380647, 3.235501, 0.988775], [4.829074, 1.263132, 1.995184], [4.746861, 4.250032, 2.901722], [6.6937, 2.213315, 4.105708], [5.11815, 0.285889, 13.329222], [5.489438, 3.231498, 12.125236], [3.831676, 1.236072, 11.218698], [7.006752, 4.246029, 10.212289], [5.420527, 2.236497, 9.198976], [3.844977, 0.262707, 8.235955], [7.006752, 3.235501, 7.222642], [5.407226, 1.263132, 6.216233], [5.489438, 4.250032, 5.309695], [6.322411, 8.213825, 14.533209], [7.980174, 6.218399, 15.439747], [7.956197, 9.228356, 16.446156], [6.391323, 7.218823, 17.459469], [4.815773, 5.245033, 18.42249], [7.956197, 8.217828, 0.988775], [6.404624, 6.245458, 1.995184], [6.322411, 9.232358, 2.901722], [8.26925, 7.195641, 4.105708], [6.6937, 5.268216, 13.329222], [7.064988, 8.213825, 12.125236], [5.407226, 6.218399, 11.218698], [8.582302, 9.228356, 10.212289], [6.996077, 7.218823, 9.198976], [5.420527, 5.245033, 8.235955], [8.582302, 8.217828, 7.222642], [6.982776, 6.245458, 6.216233], [7.064988, 9.232358, 5.309695], [7.897961, 3.231498, 14.533209], [0.102424, 1.236072, 15.439747], [0.078447, 4.246029, 16.446156], [7.966873, 2.236497, 17.459469], [6.391323, 0.262707, 18.42249], [0.078447, 3.235501, 0.988775], [7.980174, 1.263132, 1.995184], [7.897961, 4.250032, 2.901722], [0.3915, 2.213315, 4.105708], [8.26925, 0.285889, 13.329222], [8.640538, 3.231498, 12.125236], [6.982776, 1.236072, 11.218698], [0.704552, 4.246029, 10.212289], [8.571627, 2.236497, 9.198976], [6.996077, 0.262707, 8.235955], [0.704552, 3.235501, 7.222642], [8.558326, 1.263132, 6.216233], [8.640538, 4.250032, 5.309695], [0.020211, 8.213825, 14.533209], [1.677974, 6.218399, 15.439747], [1.653997, 9.228356, 16.446156], [0.089123, 7.218823, 17.459469], [7.966873, 5.245033, 18.42249], [1.653997, 8.217828, 0.988775], [0.102424, 6.245458, 1.995184], [0.020211, 9.232358, 2.901722], [1.96705, 7.195641, 4.105708], [0.3915, 5.268216, 13.329222], [0.762788, 8.213825, 12.125236], [8.558326, 6.218399, 11.218698], [2.280102, 9.228356, 10.212289], [0.693877, 7.218823, 9.198976], [8.571627, 5.245033, 8.235955], [2.280102, 8.217828, 7.222642], [0.680576, 6.245458, 6.216233], [0.762788, 9.232358, 5.309695]]}, "relaxed_by_dft_angstrom": {"symbols": ["Mo", "Mo", "Mo", "Mo", "Mo", "Mo", "Mo", "Mo", "Mo", "Mo", "Mo", "Mo", "Mo", "Mo", "Mo", "Mo", "Mo", "Mo", "Mo", "Mo", "Mo", "Mo", "Mo", "Mo", "Mo", "Mo", "Mo", "Mo", "Mo", "Mo", "Mo", "Mo", "Mo", "Mo", "Mo", "Mo", "Mo", "Mo", "Mo", "Mo", "Mo", "Mo", "Mo", "Mo", "Mo", "Mo", "Mo", "Mo", "Mo", "Mo", "Mo", "Mo", "Mo", "Mo", "Mo", "Mo", "Mo", "Mo", "Mo", "Mo", "Mo", "Mo", "Mo", "Mo", "Mo", "Mo", "Mo", "Mo", "Mo", "Mo", "Mo", "Mo", "Mo", "Mo", "Mo", "Mo", "Mo", "Mo", "Mo", "Mo", "Mo", "Mo", "Mo", "Mo", "Mo", "Mo", "Mo", "Mo", "Mo", "Mo", "Mo", "Mo", "Mo", "Mo", "Mo", "Mo", "Mo", "Mo", "Mo", "Mo", "Mo", "Mo", "Mo", "Mo", "Mo", "Mo", "Mo", "Mo"], "cell": [[9.4533, 0.0, 0.0], [0.0, 9.964653, 0.0], [0.0, 0.0, 18.447028]], "positions": [[1.545399, 3.231397, 14.525687], [3.215386, 1.236383, 15.444027], [3.210681, 4.246553, 16.451432], [1.638104, 2.239576, 17.453276], [0.062554, 0.259628, 18.428683], [3.210681, 3.234977, 0.983498], [1.639836, 1.262821, 1.990903], [1.545399, 4.250133, 2.909244], [3.5426, 2.216938, 4.105708], [1.96705, 0.282266, 13.329222], [2.388701, 3.231397, 12.132758], [0.718713, 1.236383, 11.214417], [3.874518, 4.246553, 10.207012], [2.295996, 2.239576, 9.205169], [0.720446, 0.259628, 8.229762], [3.874518, 3.234977, 7.227918], [2.294263, 1.262821, 6.220513], [2.388701, 4.250133, 5.302173], [3.120949, 8.213724, 14.525687], [4.790936, 6.218709, 15.444027], [4.786231, 9.22888, 16.451432], [3.213654, 7.221902, 17.453276], [1.638104, 5.241955, 18.428683], [4.786231, 8.217304, 0.983498], [3.215386, 6.245147, 1.990903], [3.120949, 9.23246, 2.909244], [5.11815, 7.199264, 4.105708], [3.5426, 5.264593, 13.329222], [3.964251, 8.213724, 12.132758], [2.294263, 6.218709, 11.214417], [5.450068, 9.22888, 10.207012], [3.871546, 7.221902, 9.205169], [2.295996, 5.241955, 8.229762], [5.450068, 8.217304, 7.227918], [3.869813, 6.245147, 6.220513], [3.964251, 9.23246, 5.302173], [4.696499, 3.231397, 14.525687], [6.366486, 1.236383, 15.444027], [6.361781, 4.246553, 16.451432], [4.789204, 2.239576, 17.453276], [3.213654, 0.259628, 18.428683], [6.361781, 3.234977, 0.983498], [4.790936, 1.262821, 1.990903], [4.696499, 4.250133, 2.909244], [6.6937, 2.216938, 4.105708], [5.11815, 0.282266, 13.329222], [5.539801, 3.231397, 12.132758], [3.869813, 1.236383, 11.214417], [7.025618, 4.246553, 10.207012], [5.447096, 2.239576, 9.205169], [3.871546, 0.259628, 8.229762], [7.025618, 3.234977, 7.227918], [5.445363, 1.262821, 6.220513], [5.539801, 4.250133, 5.302173], [6.272049, 8.213724, 14.525687], [7.942036, 6.218709, 15.444027], [7.937331, 9.22888, 16.451432], [6.364754, 7.221902, 17.453276], [4.789204, 5.241955, 18.428683], [7.937331, 8.217304, 0.983498], [6.366486, 6.245147, 1.990903], [6.272049, 9.23246, 2.909244], [8.26925, 7.199264, 4.105708], [6.6937, 5.264593, 13.329222], [7.115351, 8.213724, 12.132758], [5.445363, 6.218709, 11.214417], [8.601168, 9.22888, 10.207012], [7.022646, 7.221902, 9.205169], [5.447096, 5.241955, 8.229762], [8.601168, 8.217304, 7.227918], [7.020913, 6.245147, 6.220513], [7.115351, 9.23246, 5.302173], [7.847599, 3.231397, 14.525687], [0.064286, 1.236383, 15.444027], [0.059581, 4.246553, 16.451432], [7.940304, 2.239576, 17.453276], [6.364754, 0.259628, 18.428683], [0.059581, 3.234977, 0.983498], [7.942036, 1.262821, 1.990903], [7.847599, 4.250133, 2.909244], [0.3915, 2.216938, 4.105708], [8.26925, 0.282266, 13.329222], [8.690901, 3.231397, 12.132758], [7.020913, 1.236383, 11.214417], [0.723418, 4.246553, 10.207012], [8.598196, 2.239576, 9.205169], [7.022646, 0.259628, 8.229762], [0.723418, 3.234977, 7.227918], [8.596463, 1.262821, 6.220513], [8.690901, 4.250133, 5.302173], [-0.030151, 8.213724, 14.525687], [1.639836, 6.218709, 15.444027], [1.635131, 9.22888, 16.451432], [0.062554, 7.221902, 17.453276], [7.940304, 5.241955, 18.428683], [1.635131, 8.217304, 0.983498], [0.064286, 6.245147, 1.990903], [-0.030151, 9.23246, 2.909244], [1.96705, 7.199264, 4.105708], [0.3915, 5.264593, 13.329222], [0.813151, 8.213724, 12.132758], [8.596463, 6.218709, 11.214417], [2.298968, 9.22888, 10.207012], [0.720446, 7.221902, 9.205169], [8.598196, 5.241955, 8.229762], [2.298968, 8.217304, 7.227918], [0.718713, 6.245147, 6.220513], [0.813151, 9.23246, 5.302173]]}}, {"cell": "Σ5(310) tilt boundary with one Ta", "site": "in place of one Mo, 0.0 Å from site 1, 14 neighbours at 2.67–3.31 Å and the next at 4.17", "energy_from_the_grain_eV": 0.035, "k_mesh": [4, 3, 2], "energy_eV": -541455.9547150848, "stress_GPa": [[3.0905, -0.0, 0.0733], [-0.0, 1.6912, -0.0], [0.0733, -0.0, 0.0297]], "total_site_moment_bohr_magnetons": 0.0, "start_made_by": "relaxation in the learned potential PET-OMat", "start_angstrom": {"symbols": ["Mo", "Mo", "Mo", "Mo", "Mo", "Mo", "Mo", "Mo", "Mo", "Mo", "Mo", "Mo", "Mo", "Mo", "Mo", "Mo", "Mo", "Mo", "Mo", "Mo", "Mo", "Mo", "Mo", "Mo", "Mo", "Mo", "Mo", "Mo", "Mo", "Mo", "Mo", "Mo", "Mo", "Mo", "Mo", "Mo", "Mo", "Mo", "Mo", "Mo", "Mo", "Mo", "Mo", "Mo", "Ta", "Mo", "Mo", "Mo", "Mo", "Mo", "Mo", "Mo", "Mo", "Mo", "Mo", "Mo", "Mo", "Mo", "Mo", "Mo", "Mo", "Mo", "Mo", "Mo", "Mo", "Mo", "Mo", "Mo", "Mo", "Mo", "Mo", "Mo", "Mo", "Mo", "Mo", "Mo", "Mo", "Mo", "Mo", "Mo", "Mo", "Mo", "Mo", "Mo", "Mo", "Mo", "Mo", "Mo", "Mo", "Mo", "Mo", "Mo", "Mo", "Mo", "Mo", "Mo", "Mo", "Mo", "Mo", "Mo", "Mo", "Mo", "Mo", "Mo", "Mo", "Mo", "Mo", "Mo"], "cell": [[9.4533, 0.0, 0.0], [0.0, 9.964653, 0.0], [0.0, 0.0, 18.447028]], "positions": [[1.549968, 3.235194, 14.530341], [3.219779, 1.239727, 15.449277], [3.21631, 4.250508, 16.456232], [1.64646, 2.242928, 17.455756], [0.067988, 0.263815, 18.430595], [3.220048, 3.238741, 0.987456], [1.647157, 1.265672, 1.995337], [1.553464, 4.251898, 2.913635], [3.541982, 2.216941, 4.10839], [1.968191, 0.286141, 13.334997], [2.386415, 3.235194, 12.139654], [0.716603, 1.239727, 11.220717], [3.871058, 4.251424, 10.216123], [2.289923, 2.242928, 9.214239], [0.716799, 0.262749, 8.234357], [3.860941, 3.241943, 7.243963], [2.289225, 1.265672, 6.227629], [2.382919, 4.251898, 5.309332], [3.124849, 8.217497, 14.532221], [4.795049, 6.222166, 15.448354], [4.7906, 9.231627, 16.455253], [3.220019, 7.224357, 17.458911], [1.646723, 5.246138, 18.431659], [4.792013, 8.214844, 0.985546], [3.22191, 6.243758, 1.998129], [3.125825, 9.229494, 2.914931], [5.118385, 7.204687, 4.110107], [3.54328, 5.268716, 13.335059], [3.961706, 8.217506, 12.139033], [2.291644, 6.222198, 11.222422], [5.447508, 9.231694, 10.216756], [3.867039, 7.225885, 9.213199], [2.28966, 5.246138, 8.238336], [5.444592, 8.215248, 7.240351], [3.866076, 6.249385, 6.230289], [3.958316, 9.232338, 5.310408], [4.699377, 3.235286, 14.530483], [6.370927, 1.240188, 15.444898], [6.366961, 4.250068, 16.455236], [4.796582, 2.24377, 17.45286], [3.219585, 0.262749, 18.435637], [6.371708, 3.236562, 0.985643], [4.793426, 1.256493, 1.980562], [4.70927, 4.248094, 2.917006], [6.694841, 2.182233, 4.111483], [5.118713, 0.285102, 13.334642], [5.538294, 3.235799, 12.142245], [3.866821, 1.240165, 11.222978], [7.022721, 4.250068, 10.214758], [5.442819, 2.245642, 9.224188], [3.868395, 0.263815, 8.2394], [7.017973, 3.236562, 7.237323], [5.421801, 1.258064, 6.272533], [5.508248, 4.274909, 5.327683], [6.27524, 8.216783, 14.530498], [7.947107, 6.223084, 15.445792], [7.942174, 9.231694, 16.453238], [6.370546, 7.223331, 17.456083], [4.796191, 5.243973, 18.432259], [7.94509, 8.215248, 0.982615], [6.36932, 6.249532, 1.994179], [6.285286, 9.230459, 2.908141], [8.271298, 7.204687, 4.11286], [6.694841, 5.268887, 13.334997], [7.114444, 8.216783, 12.139496], [5.442575, 6.223084, 11.224202], [8.599082, 9.231627, 10.214741], [7.019138, 7.223331, 9.213912], [5.442192, 5.245919, 8.244746], [8.597668, 8.214844, 7.23742], [7.020362, 6.249532, 6.228787], [7.104397, 9.230459, 5.314826], [7.851389, 3.235799, 14.52775], [0.069561, 1.240165, 15.447016], [0.065324, 4.251424, 16.453871], [7.946865, 2.245642, 17.445807], [6.367596, 0.259313, 18.423157], [0.07544, 3.241943, 0.979003], [7.967881, 1.258064, 1.950433], [7.881436, 4.274909, 2.895283], [0.394401, 2.216941, 4.114577], [8.270969, 0.285102, 13.335352], [8.690307, 3.235286, 12.139512], [7.018755, 1.240188, 11.225096], [0.720072, 4.250508, 10.213762], [8.593102, 2.24377, 9.217135], [7.022087, 0.259313, 8.246838], [0.716334, 3.238741, 7.23551], [8.596256, 1.256493, 6.242404], [8.680414, 4.248094, 5.305961], [-0.025322, 8.217506, 14.530962], [1.644737, 6.222198, 15.447572], [1.640814, 9.231465, 16.453108], [0.069345, 7.225885, 17.456796], [7.947492, 5.245919, 18.425248], [1.642952, 8.222678, 0.987275], [0.070305, 6.249385, 1.992676], [-0.021932, 9.232338, 2.912559], [1.968191, 7.200043, 4.111483], [0.393102, 5.268716, 13.334936], [0.811535, 8.217497, 12.137774], [8.594632, 6.222166, 11.22164], [2.295568, 9.231465, 10.216886], [0.716364, 7.224357, 9.211084], [8.593493, 5.243973, 8.237736], [2.293429, 8.222678, 7.235691], [0.714472, 6.243758, 6.224837], [0.810559, 9.229494, 5.308036]]}, "relaxed_by_dft_angstrom": {"symbols": ["Mo", "Mo", "Mo", "Mo", "Mo", "Mo", "Mo", "Mo", "Mo", "Mo", "Mo", "Mo", "Mo", "Mo", "Mo", "Mo", "Mo", "Mo", "Mo", "Mo", "Mo", "Mo", "Mo", "Mo", "Mo", "Mo", "Mo", "Mo", "Mo", "Mo", "Mo", "Mo", "Mo", "Mo", "Mo", "Mo", "Mo", "Mo", "Mo", "Mo", "Mo", "Mo", "Mo", "Mo", "Ta", "Mo", "Mo", "Mo", "Mo", "Mo", "Mo", "Mo", "Mo", "Mo", "Mo", "Mo", "Mo", "Mo", "Mo", "Mo", "Mo", "Mo", "Mo", "Mo", "Mo", "Mo", "Mo", "Mo", "Mo", "Mo", "Mo", "Mo", "Mo", "Mo", "Mo", "Mo", "Mo", "Mo", "Mo", "Mo", "Mo", "Mo", "Mo", "Mo", "Mo", "Mo", "Mo", "Mo", "Mo", "Mo", "Mo", "Mo", "Mo", "Mo", "Mo", "Mo", "Mo", "Mo", "Mo", "Mo", "Mo", "Mo", "Mo", "Mo", "Mo", "Mo", "Mo", "Mo"], "cell": [[9.4533, 0.0, 0.0], [0.0, 9.964653, 0.0], [0.0, 0.0, 18.447028]], "positions": [[1.546671, 3.236228, 14.52751], [3.220652, 1.239193, 15.449809], [3.212238, 4.249766, 16.454575], [1.641942, 2.242861, 17.453445], [0.064443, 0.264241, 18.42911], [3.21527, 3.238525, 0.987025], [1.645992, 1.265761, 1.992876], [1.548165, 4.250816, 2.916214], [3.542034, 2.215349, 4.106638], [1.968191, 0.285825, 13.334997], [2.389712, 3.236228, 12.142485], [0.71573, 1.239193, 11.220185], [3.874167, 4.250371, 10.217232], [2.294441, 2.242861, 9.216549], [0.721219, 0.262682, 8.235649], [3.867665, 3.240425, 7.241694], [2.290391, 1.265761, 6.23009], [2.388218, 4.250816, 5.306753], [3.12079, 8.217354, 14.530394], [4.795951, 6.221019, 15.449617], [4.78721, 9.231055, 16.453415], [3.215947, 7.222943, 17.458693], [1.641601, 5.245039, 18.433449], [4.788226, 8.213647, 0.986197], [3.221999, 6.243958, 1.997176], [3.12022, 9.229929, 2.915772], [5.115985, 7.208922, 4.106503], [3.543704, 5.271251, 13.335901], [3.966777, 8.217719, 12.141633], [2.290946, 6.221991, 11.222418], [5.451532, 9.230954, 10.218024], [3.872416, 7.224637, 9.213561], [2.294782, 5.245039, 8.236545], [5.449774, 8.215181, 7.237671], [3.865891, 6.249169, 6.230352], [3.963781, 9.237672, 5.307084], [4.69653, 3.236403, 14.527704], [6.37138, 1.239842, 15.445761], [6.363504, 4.249334, 16.453467], [4.793266, 2.243028, 17.452263], [3.215163, 0.262682, 18.434346], [6.367192, 3.235036, 0.986808], [4.792314, 1.256249, 1.979379], [4.707606, 4.245046, 2.918273], [6.694841, 2.190934, 4.111483], [5.118825, 0.285771, 13.334484], [5.540666, 3.237059, 12.142651], [3.865605, 1.239482, 11.222966], [7.026179, 4.249334, 10.216527], [5.446725, 2.244977, 9.224], [3.87194, 0.264241, 8.240884], [7.022491, 3.235036, 7.236158], [5.425533, 1.257661, 6.27083], [5.506964, 4.278877, 5.327986], [6.271201, 8.216741, 14.529003], [7.947664, 6.222782, 15.445638], [7.938151, 9.230954, 16.451971], [6.366524, 7.221976, 17.456229], [4.792023, 5.243771, 18.432468], [7.939909, 8.215181, 0.985295], [6.368459, 6.247955, 1.996137], [6.277487, 9.231959, 2.908064], [8.273698, 7.208922, 4.116464], [6.694841, 5.269333, 13.334997], [7.118482, 8.216741, 12.140992], [5.442018, 6.222782, 11.224356], [8.602472, 9.231055, 10.216579], [7.023159, 7.221976, 9.213766], [5.445984, 5.246437, 8.245406], [8.601457, 8.213647, 7.236769], [7.021224, 6.247955, 6.22683], [7.112195, 9.231959, 5.314902], [7.849017, 3.237059, 14.527343], [0.070777, 1.239482, 15.447028], [0.062215, 4.250371, 16.452763], [7.942958, 2.244977, 17.445995], [6.36373, 0.258126, 18.422743], [0.068718, 3.240425, 0.981273], [7.96415, 1.257661, 1.952136], [7.882718, 4.278877, 2.89498], [0.394349, 2.215349, 4.116329], [8.270857, 0.285771, 13.335511], [8.693153, 3.236403, 12.14229], [7.018303, 1.239842, 11.224233], [0.724144, 4.249766, 10.215419], [8.596416, 2.243028, 9.217731], [7.025953, 0.258126, 8.247252], [0.721113, 3.238525, 7.235942], [8.597368, 1.256249, 6.243587], [8.682076, 4.245046, 5.304693], [-0.030394, 8.217719, 14.528362], [1.645436, 6.221991, 15.447577], [1.637176, 9.232076, 16.452151], [0.063967, 7.224637, 17.456434], [7.943699, 5.246437, 18.424589], [1.637111, 8.222024, 0.98859], [0.070491, 6.249169, 1.992614], [-0.027398, 9.237672, 2.915882], [1.968191, 7.200181, 4.111483], [0.392679, 5.271251, 13.334093], [0.815593, 8.217354, 12.139601], [8.593732, 6.221019, 11.220377], [2.299207, 9.232076, 10.217843], [0.720436, 7.222943, 9.211302], [8.59766, 5.243771, 8.237527], [2.299272, 8.222024, 7.234376], [0.714384, 6.243958, 6.225791], [0.816163, 9.229929, 5.307194]]}}, {"cell": "Σ5(310) tilt boundary with one Ta", "site": "in place of one Mo, 0.0 Å from site 4, 14 neighbours at 2.67–3.28 Å and the next at 4.33", "energy_from_the_grain_eV": 0.089, "k_mesh": [4, 3, 2], "energy_eV": -541455.901809856, "stress_GPa": [[3.0108, 0.0055, 0.0334], [0.0055, 1.6086, -0.0337], [0.0334, -0.0337, 0.1893]], "total_site_moment_bohr_magnetons": 0.0, "start_made_by": "relaxation in the learned potential PET-OMat", "start_angstrom": {"symbols": ["Mo", "Mo", "Mo", "Mo", "Mo", "Mo", "Mo", "Mo", "Mo", "Mo", "Mo", "Mo", "Mo", "Mo", "Mo", "Mo", "Mo", "Mo", "Mo", "Mo", "Ta", "Mo", "Mo", "Mo", "Mo", "Mo", "Mo", "Mo", "Mo", "Mo", "Mo", "Mo", "Mo", "Mo", "Mo", "Mo", "Mo", "Mo", "Mo", "Mo", "Mo", "Mo", "Mo", "Mo", "Mo", "Mo", "Mo", "Mo", "Mo", "Mo", "Mo", "Mo", "Mo", "Mo", "Mo", "Mo", "Mo", "Mo", "Mo", "Mo", "Mo", "Mo", "Mo", "Mo", "Mo", "Mo", "Mo", "Mo", "Mo", "Mo", "Mo", "Mo", "Mo", "Mo", "Mo", "Mo", "Mo", "Mo", "Mo", "Mo", "Mo", "Mo", "Mo", "Mo", "Mo", "Mo", "Mo", "Mo", "Mo", "Mo", "Mo", "Mo", "Mo", "Mo", "Mo", "Mo", "Mo", "Mo", "Mo", "Mo", "Mo", "Mo", "Mo", "Mo", "Mo", "Mo", "Mo", "Mo"], "cell": [[9.4533, 0.0, 0.0], [0.0, 9.964653, 0.0], [0.0, 0.0, 18.447028]], "positions": [[1.543566, 3.234166, 14.532325], [3.200138, 1.259537, 15.434066], [3.211652, 4.250015, 16.459895], [1.634744, 2.246085, 17.460674], [0.063587, 0.262134, 18.435711], [3.209611, 3.241934, 0.993328], [1.638428, 1.267761, 1.99738], [1.545618, 4.253746, 2.915219], [3.543952, 2.220336, 4.113865], [1.960787, 0.287556, 13.327163], [2.393348, 3.233375, 12.138937], [0.720443, 1.239938, 11.215332], [3.878695, 4.24851, 10.21276], [2.300585, 2.241006, 9.211182], [0.72445, 0.260897, 8.234117], [3.877277, 3.235979, 7.233682], [2.296664, 1.264236, 6.226774], [2.391019, 4.252226, 5.308951], [3.087274, 8.202855, 14.506121], [4.786738, 6.220907, 15.450349], [4.791654, 9.235482, 16.450826], [3.199773, 7.210332, 17.468017], [1.638058, 5.246904, 18.437966], [4.785467, 8.219193, 0.995148], [3.21576, 6.248741, 2.004249], [3.118056, 9.23648, 2.920417], [5.119518, 7.201261, 4.113172], [3.545332, 5.261905, 13.333143], [3.970115, 8.218453, 12.130838], [2.298726, 6.22194, 11.220938], [5.454033, 9.23042, 10.209671], [3.874897, 7.22251, 9.209085], [2.300064, 5.242897, 8.235867], [5.45302, 8.217771, 7.232968], [3.871924, 6.245754, 6.227228], [3.966739, 9.234181, 5.309209], [4.698178, 3.245078, 14.529108], [6.37717, 1.257283, 15.435686], [6.361749, 4.25043, 16.459746], [4.787865, 2.244526, 17.459188], [3.202866, 0.270302, 18.451471], [6.360667, 3.242072, 0.993135], [4.790828, 1.269332, 2.003714], [4.696359, 4.254521, 2.917387], [6.695708, 2.219703, 4.11308], [5.116744, 0.284468, 13.336704], [5.545239, 3.231348, 12.138067], [3.871881, 1.239738, 11.218326], [7.029818, 4.247823, 10.211717], [5.450768, 2.240871, 9.210846], [3.87531, 0.26104, 8.234399], [7.028437, 3.236021, 7.233542], [5.448003, 1.264073, 6.22656], [5.542546, 4.251463, 5.30944], [6.28035, 8.203195, 14.499535], [7.940113, 6.218154, 15.451381], [7.940834, 9.231444, 16.456829], [6.373597, 7.21214, 17.466936], [4.788288, 5.240537, 18.439543], [7.939137, 8.220411, 0.995193], [6.366973, 6.248418, 2.003325], [6.26844, 9.234799, 2.920403], [8.270793, 7.201587, 4.112822], [6.698544, 5.261537, 13.332053], [7.123943, 8.215064, 12.125618], [5.449792, 6.220142, 11.21958], [8.60641, 9.230767, 10.207664], [7.026174, 7.222113, 9.20766], [5.450709, 5.242715, 8.23579], [8.604227, 8.217834, 7.23237], [7.023349, 6.245763, 6.226433], [7.117959, 9.234156, 5.308834], [7.851, 3.235659, 14.53067], [0.062768, 1.238217, 15.45013], [0.060192, 4.250056, 16.460736], [7.941321, 2.245977, 17.458839], [6.376569, 0.270349, 18.450203], [0.058767, 3.237309, 0.993137], [7.940511, 1.267408, 1.995084], [7.84772, 4.253801, 2.91492], [0.393348, 2.221239, 4.115273], [8.273264, 0.283392, 13.334026], [8.696049, 3.233653, 12.137717], [7.023643, 1.238452, 11.219015], [0.728037, 4.248372, 10.212082], [8.601776, 2.241066, 9.210372], [7.026281, 0.261215, 8.233924], [0.726275, 3.236155, 7.233464], [8.599167, 1.264023, 6.226312], [8.693424, 4.251362, 5.308354], [-0.036921, 8.214931, 14.529113], [1.631916, 6.214154, 15.454742], [1.634252, 9.230956, 16.455647], [0.06038, 7.22564, 17.46178], [7.939461, 5.246265, 18.436621], [1.63155, 8.220806, 0.995668], [0.064533, 6.248852, 2.000672], [-0.032486, 9.237825, 2.917851], [1.968068, 7.201297, 4.113146], [0.394194, 5.270298, 13.332012], [0.816809, 8.217356, 12.138621], [8.601883, 6.219878, 11.217024], [2.303044, 9.23092, 10.2102], [0.724725, 7.223179, 9.210353], [8.602176, 5.242719, 8.234874], [2.301919, 8.218034, 7.232999], [0.720861, 6.245866, 6.227262], [0.8158, 9.233837, 5.308632]]}, "relaxed_by_dft_angstrom": {"symbols": ["Mo", "Mo", "Mo", "Mo", "Mo", "Mo", "Mo", "Mo", "Mo", "Mo", "Mo", "Mo", "Mo", "Mo", "Mo", "Mo", "Mo", "Mo", "Mo", "Mo", "Ta", "Mo", "Mo", "Mo", "Mo", "Mo", "Mo", "Mo", "Mo", "Mo", "Mo", "Mo", "Mo", "Mo", "Mo", "Mo", "Mo", "Mo", "Mo", "Mo", "Mo", "Mo", "Mo", "Mo", "Mo", "Mo", "Mo", "Mo", "Mo", "Mo", "Mo", "Mo", "Mo", "Mo", "Mo", "Mo", "Mo", "Mo", "Mo", "Mo", "Mo", "Mo", "Mo", "Mo", "Mo", "Mo", "Mo", "Mo", "Mo", "Mo", "Mo", "Mo", "Mo", "Mo", "Mo", "Mo", "Mo", "Mo", "Mo", "Mo", "Mo", "Mo", "Mo", "Mo", "Mo", "Mo", "Mo", "Mo", "Mo", "Mo", "Mo", "Mo", "Mo", "Mo", "Mo", "Mo", "Mo", "Mo", "Mo", "Mo", "Mo", "Mo", "Mo", "Mo", "Mo", "Mo", "Mo", "Mo"], "cell": [[9.4533, 0.0, 0.0], [0.0, 9.964653, 0.0], [0.0, 0.0, 18.447028]], "positions": [[1.541889, 3.238942, 14.532698], [3.202623, 1.260384, 15.434374], [3.208583, 4.251551, 16.457014], [1.633188, 2.247011, 17.460398], [0.06176, 0.262636, 18.435013], [3.208324, 3.243476, 0.992117], [1.640132, 1.266305, 1.996388], [1.543395, 4.250198, 2.917207], [3.545161, 2.217232, 4.113847], [1.958298, 0.28636, 13.330112], [2.396534, 3.231997, 12.14204], [0.719424, 1.237631, 11.215907], [3.880711, 4.246844, 10.214679], [2.301602, 2.24068, 9.21158], [0.725967, 0.261397, 8.233174], [3.879823, 3.236619, 7.23283], [2.295032, 1.264434, 6.227215], [2.393907, 4.25087, 5.306444], [3.09096, 8.20033, 14.505281], [4.784994, 6.222428, 15.452018], [4.784536, 9.237877, 16.449249], [3.198792, 7.211899, 17.468905], [1.636896, 5.249589, 18.437736], [4.783493, 8.220974, 0.995434], [3.217592, 6.247536, 2.004966], [3.116083, 9.234797, 2.924032], [5.119939, 7.200077, 4.11371], [3.548003, 5.266872, 13.331884], [3.9688, 8.21968, 12.132203], [2.296673, 6.219669, 11.217423], [5.455849, 9.229723, 10.212675], [3.877274, 7.221933, 9.209509], [2.301512, 5.242747, 8.234798], [5.455658, 8.218531, 7.23301], [3.870761, 6.245565, 6.227737], [3.968652, 9.232068, 5.307927], [4.696849, 3.244568, 14.529207], [6.379523, 1.256421, 15.434365], [6.358765, 4.251223, 16.459508], [4.786377, 2.247206, 17.458505], [3.202466, 0.272984, 18.449257], [6.358381, 3.24278, 0.993438], [4.792269, 1.268243, 2.001189], [4.694099, 4.251828, 2.920134], [6.69599, 2.217628, 4.112906], [5.111181, 0.280355, 13.340778], [5.549417, 3.230444, 12.141426], [3.870003, 1.238481, 11.218439], [7.032159, 4.246981, 10.214094], [5.45256, 2.239793, 9.211699], [3.877169, 0.261409, 8.234023], [7.030621, 3.236594, 7.232924], [5.446261, 1.263931, 6.227186], [5.544679, 4.250395, 5.307657], [6.279075, 8.1978, 14.500736], [7.940519, 6.21861, 15.452397], [7.935239, 9.232786, 16.454657], [6.373081, 7.214301, 17.466591], [4.786835, 5.245551, 18.440658], [7.936519, 8.222065, 0.996216], [6.368378, 6.247138, 2.003562], [6.266665, 9.232839, 2.921372], [8.271403, 7.200875, 4.113453], [6.70092, 5.262707, 13.32918], [7.123948, 8.21652, 12.128086], [5.448141, 6.219162, 11.218967], [8.60813, 9.230109, 10.209634], [7.028171, 7.221752, 9.207737], [5.452278, 5.242429, 8.235671], [8.606243, 8.2185, 7.231689], [7.022137, 6.245463, 6.226082], [7.120611, 9.232406, 5.307466], [7.850381, 3.237216, 14.532016], [0.064954, 1.240267, 15.450043], [0.056984, 4.25063, 16.460326], [7.938203, 2.247895, 17.45949], [6.37386, 0.272071, 18.44845], [0.056978, 3.236582, 0.99292], [7.943263, 1.267236, 1.993963], [7.845057, 4.253141, 2.918722], [0.393838, 2.219329, 4.115783], [8.270558, 0.284372, 13.33309], [8.69869, 3.233851, 12.141289], [7.023433, 1.237204, 11.217156], [0.729822, 4.246247, 10.214233], [8.603884, 2.240853, 9.210417], [7.028588, 0.261597, 8.233115], [0.7288, 3.236932, 7.232983], [8.59727, 1.264352, 6.226836], [8.696057, 4.249525, 5.307363], [-0.042066, 8.21708, 14.524387], [1.63331, 6.21765, 15.454811], [1.63349, 9.231555, 16.451805], [0.0583, 7.228024, 17.459923], [7.938101, 5.249229, 18.438338], [1.629585, 8.221543, 0.99494], [0.06619, 6.248255, 1.996954], [-0.032707, 9.237229, 2.918567], [1.967084, 7.200027, 4.113022], [0.395854, 5.271339, 13.331611], [0.820274, 8.21768, 12.138419], [8.599683, 6.218997, 11.216581], [2.30465, 9.23001, 10.209865], [0.726568, 7.222329, 9.210499], [8.603608, 5.242953, 8.234581], [2.304153, 8.218023, 7.23246], [0.719486, 6.245787, 6.227843], [0.817689, 9.232659, 5.306906]]}}, {"cell": "Σ5(310) tilt boundary with one Ta", "site": "in place of one Mo, 0.0 Å from site 3, 13 neighbours at 2.68–3.18 Å and the next at 3.91", "energy_from_the_grain_eV": 0.185, "k_mesh": [4, 3, 2], "energy_eV": -541455.804815599, "stress_GPa": [[2.9976, 0.0257, 0.0522], [0.0257, 1.5899, -0.1093], [0.0522, -0.1093, 0.1354]], "total_site_moment_bohr_magnetons": 0.0, "start_made_by": "relaxation in the learned potential PET-OMat", "start_angstrom": {"symbols": ["Mo", "Mo", "Mo", "Mo", "Mo", "Mo", "Mo", "Mo", "Mo", "Mo", "Mo", "Mo", "Mo", "Mo", "Mo", "Mo", "Mo", "Mo", "Mo", "Mo", "Mo", "Mo", "Mo", "Mo", "Mo", "Mo", "Mo", "Mo", "Mo", "Mo", "Mo", "Mo", "Mo", "Mo", "Mo", "Mo", "Mo", "Mo", "Mo", "Mo", "Mo", "Mo", "Ta", "Mo", "Mo", "Mo", "Mo", "Mo", "Mo", "Mo", "Mo", "Mo", "Mo", "Mo", "Mo", "Mo", "Mo", "Mo", "Mo", "Mo", "Mo", "Mo", "Mo", "Mo", "Mo", "Mo", "Mo", "Mo", "Mo", "Mo", "Mo", "Mo", "Mo", "Mo", "Mo", "Mo", "Mo", "Mo", "Mo", "Mo", "Mo", "Mo", "Mo", "Mo", "Mo", "Mo", "Mo", "Mo", "Mo", "Mo", "Mo", "Mo", "Mo", "Mo", "Mo", "Mo", "Mo", "Mo", "Mo", "Mo", "Mo", "Mo", "Mo", "Mo", "Mo", "Mo", "Mo", "Mo"], "cell": [[9.4533, 0.0, 0.0], [0.0, 9.964653, 0.0], [0.0, 0.0, 18.447028]], "positions": [[1.548203, 3.23233, 14.529864], [3.219909, 1.236816, 15.444141], [3.214084, 4.245453, 16.452608], [1.640581, 2.238425, 17.456131], [0.064655, 0.259429, 18.431787], [3.209351, 3.242528, 0.981936], [1.64295, 1.260887, 2.000617], [1.545897, 4.25717, 2.917576], [3.515944, 2.266152, 4.146694], [1.967888, 0.284531, 13.337038], [2.387676, 3.235386, 12.138478], [0.717294, 1.242005, 11.221509], [3.872998, 4.253155, 10.215766], [2.293828, 2.24544, 9.214212], [0.718094, 0.264697, 8.236932], [3.870357, 3.243065, 7.241754], [2.289458, 1.268925, 6.233549], [2.374801, 4.264105, 5.321017], [3.122181, 8.213855, 14.527465], [4.793533, 6.217829, 15.446596], [4.790407, 9.226772, 16.452841], [3.218934, 7.217704, 17.452594], [1.642086, 5.238037, 18.431482], [4.794516, 8.213939, 0.988591], [3.216175, 6.24379, 1.990264], [3.113077, 9.205719, 2.91971], [5.116569, 7.192231, 4.112378], [3.544165, 5.267078, 13.33443], [3.96254, 8.218983, 12.136842], [2.292716, 6.225187, 11.22233], [5.448791, 9.235033, 10.211877], [3.869433, 7.228709, 9.211889], [2.293166, 5.249624, 8.241059], [5.447473, 8.224945, 7.232042], [3.864503, 6.253938, 6.230465], [3.967668, 9.244136, 5.302842], [4.699325, 3.231404, 14.530274], [6.370916, 1.235852, 15.44525], [6.3651, 4.245996, 16.449762], [4.793804, 2.23665, 17.460241], [3.208795, 0.250802, 18.423218], [6.380851, 3.2492, 0.975286], [4.802502, 1.259634, 2.030607], [4.700257, 4.261218, 2.91612], [6.706601, 2.235506, 4.113602], [5.119249, 0.28446, 13.335082], [5.538984, 3.235587, 12.137268], [3.868499, 1.242268, 11.221084], [7.02378, 4.252698, 10.21404], [5.444781, 2.245443, 9.211964], [3.869565, 0.265785, 8.236272], [7.020812, 3.241712, 7.237011], [5.443147, 1.27358, 6.226953], [5.534179, 4.260021, 5.313061], [6.273654, 8.213701, 14.527032], [7.944566, 6.217596, 15.447974], [7.942553, 9.228021, 16.454708], [6.369579, 7.21833, 17.452283], [4.792227, 5.243748, 18.42903], [7.949746, 8.208723, 0.979088], [6.368625, 6.238649, 1.987944], [6.31765, 9.181397, 2.917641], [8.271277, 7.202693, 4.109722], [6.695402, 5.266753, 13.333824], [7.113676, 8.218449, 12.136409], [5.443612, 6.225389, 11.221586], [8.59976, 9.234606, 10.212499], [7.020033, 7.228248, 9.211208], [5.444107, 5.249136, 8.238333], [8.599435, 8.222909, 7.234495], [7.016744, 6.251362, 6.227151], [7.117541, 9.241932, 5.314872], [7.850697, 3.231807, 14.52905], [0.068508, 1.235065, 15.446689], [0.063412, 4.244856, 16.455117], [7.947965, 2.237003, 17.455126], [6.374922, 0.251946, 18.426387], [0.067452, 3.233666, 0.989171], [7.95028, 1.259713, 2.002557], [7.855638, 4.258322, 2.913396], [0.393621, 2.219955, 4.111157], [8.270023, 0.284578, 13.336043], [8.689896, 3.235566, 12.137846], [7.019457, 1.2422, 11.221265], [0.721672, 4.25269, 10.214958], [8.595274, 2.24503, 9.21373], [7.019859, 0.266698, 8.237078], [0.717102, 3.240585, 7.239824], [8.596611, 1.269363, 6.231187], [8.686686, 4.252581, 5.309843], [-0.0302, 8.213381, 14.524444], [1.642538, 6.218468, 15.448831], [1.640892, 9.229394, 16.457804], [0.068326, 7.221661, 17.452762], [7.943244, 5.235562, 18.430054], [1.641462, 8.212572, 0.98429], [0.066807, 6.244284, 1.993492], [-0.01683, 9.229371, 2.908666], [1.96388, 7.189091, 4.114718], [0.393017, 5.266635, 13.334752], [0.811427, 8.21832, 12.136836], [8.59473, 6.224925, 11.221846], [2.298027, 9.234796, 10.212574], [0.718211, 7.228517, 9.212684], [8.594678, 5.248465, 8.238034], [2.297844, 8.225171, 7.23224], [0.710632, 6.252673, 6.232177], [0.812759, 9.236442, 5.305288]]}, "relaxed_by_dft_angstrom": {"symbols": ["Mo", "Mo", "Mo", "Mo", "Mo", "Mo", "Mo", "Mo", "Mo", "Mo", "Mo", "Mo", "Mo", "Mo", "Mo", "Mo", "Mo", "Mo", "Mo", "Mo", "Mo", "Mo", "Mo", "Mo", "Mo", "Mo", "Mo", "Mo", "Mo", "Mo", "Mo", "Mo", "Mo", "Mo", "Mo", "Mo", "Mo", "Mo", "Mo", "Mo", "Mo", "Mo", "Ta", "Mo", "Mo", "Mo", "Mo", "Mo", "Mo", "Mo", "Mo", "Mo", "Mo", "Mo", "Mo", "Mo", "Mo", "Mo", "Mo", "Mo", "Mo", "Mo", "Mo", "Mo", "Mo", "Mo", "Mo", "Mo", "Mo", "Mo", "Mo", "Mo", "Mo", "Mo", "Mo", "Mo", "Mo", "Mo", "Mo", "Mo", "Mo", "Mo", "Mo", "Mo", "Mo", "Mo", "Mo", "Mo", "Mo", "Mo", "Mo", "Mo", "Mo", "Mo", "Mo", "Mo", "Mo", "Mo", "Mo", "Mo", "Mo", "Mo", "Mo", "Mo", "Mo", "Mo", "Mo", "Mo"], "cell": [[9.4533, 0.0, 0.0], [0.0, 9.964653, 0.0], [0.0, 0.0, 18.447028]], "positions": [[1.545558, 3.233, 14.529031], [3.222478, 1.235966, 15.443624], [3.211824, 4.243138, 16.450208], [1.638325, 2.235911, 17.455085], [0.062428, 0.257641, 18.432444], [3.206874, 3.239081, 0.982924], [1.643715, 1.259044, 1.997858], [1.542642, 4.251767, 2.92013], [3.513495, 2.267089, 4.148493], [1.96724, 0.284873, 13.335959], [2.390982, 3.236893, 12.14024], [0.716809, 1.242052, 11.221255], [3.875073, 4.253736, 10.217221], [2.296682, 2.246963, 9.213634], [0.72052, 0.267632, 8.236956], [3.874559, 3.244941, 7.240396], [2.287145, 1.272114, 6.232577], [2.381015, 4.270231, 5.320973], [3.118682, 8.212924, 14.525816], [4.795001, 6.216675, 15.448275], [4.786833, 9.224388, 16.45071], [3.218328, 7.216067, 17.452927], [1.639023, 5.235716, 18.43152], [4.791236, 8.211711, 0.989546], [3.217979, 6.240465, 1.990688], [3.110954, 9.207188, 2.921142], [5.115769, 7.186092, 4.117621], [3.54505, 5.267872, 13.332503], [3.965243, 8.221549, 12.138357], [2.292178, 6.225993, 11.222085], [5.451186, 9.23573, 10.212455], [3.872115, 7.230236, 9.212363], [2.295235, 5.251477, 8.241789], [5.451423, 8.227072, 7.231259], [3.865861, 6.25695, 6.234037], [3.973311, 9.242211, 5.29664], [4.696085, 3.231727, 14.526999], [6.373858, 1.235266, 15.443568], [6.362762, 4.244408, 16.447322], [4.790926, 2.23383, 17.458461], [3.206635, 0.250034, 18.422248], [6.37478, 3.244721, 0.977697], [4.798879, 1.254377, 2.027408], [4.701668, 4.258651, 2.917558], [6.702981, 2.237802, 4.116157], [5.119056, 0.284847, 13.334735], [5.542114, 3.236208, 12.138682], [3.868395, 1.242037, 11.220079], [7.026234, 4.253559, 10.215306], [5.447315, 2.246435, 9.21127], [3.872224, 0.268474, 8.234029], [7.024216, 3.243409, 7.23498], [5.440713, 1.273169, 6.222786], [5.538146, 4.262301, 5.310186], [6.2699, 8.212128, 14.526156], [7.94567, 6.216829, 15.449985], [7.938332, 9.225449, 16.453698], [6.368849, 7.214894, 17.452124], [4.790646, 5.239439, 18.429356], [7.945348, 8.206927, 0.981394], [6.370197, 6.235232, 1.986521], [6.310923, 9.178703, 2.917639], [8.266733, 7.204372, 4.107033], [6.696525, 5.267328, 13.332947], [7.116486, 8.222049, 12.139017], [5.443087, 6.226085, 11.222418], [8.601749, 9.236098, 10.2136], [7.023096, 7.229725, 9.212653], [5.447089, 5.251474, 8.238945], [8.602192, 8.225437, 7.234431], [7.018122, 6.254348, 6.229419], [7.127539, 9.245989, 5.3126], [7.848031, 3.232114, 14.528122], [0.070901, 1.233995, 15.449809], [0.060427, 4.242657, 16.454243], [7.944761, 2.234785, 17.454057], [6.371914, 0.250548, 18.424657], [0.065068, 3.232006, 0.990656], [7.94597, 1.257276, 2.001165], [7.851478, 4.254306, 2.916186], [0.390248, 2.220314, 4.113228], [8.269216, 0.288632, 13.337994], [8.693097, 3.237116, 12.139286], [7.019025, 1.242389, 11.219794], [0.723764, 4.254178, 10.216665], [8.597436, 2.246802, 9.214347], [7.021668, 0.268461, 8.236307], [0.72037, 3.244216, 7.239902], [8.594637, 1.272625, 6.23275], [8.689914, 4.256072, 5.309477], [-0.032689, 8.212743, 14.521193], [1.644498, 6.217757, 15.449765], [1.637166, 9.22721, 16.455761], [0.066699, 7.220219, 17.453147], [7.940432, 5.233257, 18.430488], [1.637914, 8.210594, 0.986163], [0.068374, 6.241768, 1.992938], [-0.0221, 9.231458, 2.913063], [1.963488, 7.188201, 4.111662], [0.393997, 5.265847, 13.333068], [0.813453, 8.220533, 12.137913], [8.594138, 6.226039, 11.222787], [2.300846, 9.236106, 10.213226], [0.720217, 7.230133, 9.213571], [8.5964, 5.250598, 8.239395], [2.299752, 8.228698, 7.233029], [0.711689, 6.255913, 6.233901], [0.819314, 9.237104, 5.304255]]}}, {"cell": "clean Σ5(210) tilt boundary", "k_mesh": [4, 5, 2], "energy_eV": -417259.3642981963, "stress_GPa": [[2.1112, -0.0, -0.0], [-0.0, 2.8849, 0.6803], [-0.0, 0.6803, 0.0646]], "total_site_moment_bohr_magnetons": 0.0, "start_made_by": "relaxation in the learned potential PET-OMat", "start_angstrom": {"symbols": ["Mo", "Mo", "Mo", "Mo", "Mo", "Mo", "Mo", "Mo", "Mo", "Mo", "Mo", "Mo", "Mo", "Mo", "Mo", "Mo", "Mo", "Mo", "Mo", "Mo", "Mo", "Mo", "Mo", "Mo", "Mo", "Mo", "Mo", "Mo", "Mo", "Mo", "Mo", "Mo", "Mo", "Mo", "Mo", "Mo", "Mo", "Mo", "Mo", "Mo", "Mo", "Mo", "Mo", "Mo", "Mo", "Mo", "Mo", "Mo", "Mo", "Mo", "Mo", "Mo", "Mo", "Mo", "Mo", "Mo", "Mo", "Mo", "Mo", "Mo", "Mo", "Mo", "Mo", "Mo", "Mo", "Mo", "Mo", "Mo", "Mo", "Mo", "Mo", "Mo", "Mo", "Mo", "Mo", "Mo", "Mo", "Mo", "Mo", "Mo", "Mo", "Mo", "Mo", "Mo"], "cell": [[9.4533, 0.0, 0.0], [0.0, 7.046074, -0.0], [0.0, -3.053299, 20.233088]], "positions": [[2.997783, 3.640136, 15.778866], [1.420515, 1.489416, 16.31053], [2.972782, -0.55738, 17.06934], [1.408091, 4.330616, 17.81642], [2.986838, 2.212335, 18.487894], [1.411616, 0.116367, 19.184777], [2.984653, -1.9943, 19.892651], [1.409103, 5.977842, 0.371061], [2.987166, 3.867176, 1.078935], [1.411288, 1.771207, 1.775817], [2.983641, -0.347074, 2.447291], [1.397232, 4.540922, 3.194372], [2.996065, 2.494126, 3.953182], [1.422233, 0.343406, 4.484846], [1.345103, -1.209489, 15.034734], [1.476311, 3.193314, 13.77445], [9.368434, 0.974636, 13.608447], [1.586668, -1.137845, 12.573951], [9.403434, 3.758377, 11.776877], [1.529087, 1.619054, 11.233586], [9.423526, -0.430827, 10.546249], [1.545776, 4.414369, 9.717463], [9.406837, 2.364488, 9.030125], [1.525684, 0.225165, 8.486834], [0.011118, 5.121387, 7.689761], [1.490684, 3.008906, 6.655264], [9.354061, 0.790228, 6.489261], [2.920653, 5.193031, 5.228978], [6.148883, 3.640136, 15.778866], [4.571615, 1.489416, 16.31053], [6.123882, -0.55738, 17.06934], [4.559191, 4.330616, 17.81642], [6.137938, 2.212335, 18.487894], [4.562716, 0.116367, 19.184777], [6.135753, -1.9943, 19.892651], [4.560203, 5.977842, 0.371061], [6.138266, 3.867176, 1.078935], [4.562388, 1.771207, 1.775817], [6.134741, -0.347074, 2.447291], [4.548332, 4.540922, 3.194372], [6.147165, 2.494126, 3.953182], [4.573333, 0.343406, 4.484846], [4.496203, -1.209489, 15.034734], [4.627411, 3.193314, 13.77445], [3.066234, 0.974636, 13.608447], [4.737768, -1.137845, 12.573951], [3.101234, 3.758377, 11.776877], [4.680187, 1.619054, 11.233586], [3.121326, -0.430827, 10.546249], [4.696876, 4.414369, 9.717463], [3.104637, 2.364488, 9.030125], [4.676784, 0.225165, 8.486834], [3.162218, 5.121387, 7.689761], [4.641784, 3.008906, 6.655264], [3.051861, 0.790228, 6.489261], [6.071753, 5.193031, 5.228978], [9.299983, 3.640136, 15.778866], [7.722715, 1.489416, 16.31053], [9.274982, -0.55738, 17.06934], [7.710291, 4.330616, 17.81642], [9.289038, 2.212335, 18.487894], [7.713816, 0.116367, 19.184777], [9.286853, -1.9943, 19.892651], [7.711303, 5.977842, 0.371061], [9.289366, 3.867176, 1.078935], [7.713488, 1.771207, 1.775817], [9.285841, -0.347074, 2.447291], [7.699432, 4.540922, 3.194372], [9.298265, 2.494126, 3.953182], [7.724433, 0.343406, 4.484846], [7.647303, -1.209489, 15.034734], [7.778511, 3.193314, 13.77445], [6.217334, 0.974636, 13.608447], [7.888868, -1.137845, 12.573951], [6.252334, 3.758377, 11.776877], [7.831287, 1.619054, 11.233586], [6.272426, -0.430827, 10.546249], [7.847976, 4.414369, 9.717463], [6.255737, 2.364488, 9.030125], [7.827884, 0.225165, 8.486834], [6.313318, 5.121387, 7.689761], [7.792884, 3.008906, 6.655264], [6.202961, 0.790228, 6.489261], [9.222853, 5.193031, 5.228978]]}, "relaxed_by_dft_angstrom": {"symbols": ["Mo", "Mo", "Mo", "Mo", "Mo", "Mo", "Mo", "Mo", "Mo", "Mo", "Mo", "Mo", "Mo", "Mo", "Mo", "Mo", "Mo", "Mo", "Mo", "Mo", "Mo", "Mo", "Mo", "Mo", "Mo", "Mo", "Mo", "Mo", "Mo", "Mo", "Mo", "Mo", "Mo", "Mo", "Mo", "Mo", "Mo", "Mo", "Mo", "Mo", "Mo", "Mo", "Mo", "Mo", "Mo", "Mo", "Mo", "Mo", "Mo", "Mo", "Mo", "Mo", "Mo", "Mo", "Mo", "Mo", "Mo", "Mo", "Mo", "Mo", "Mo", "Mo", "Mo", "Mo", "Mo", "Mo", "Mo", "Mo", "Mo", "Mo", "Mo", "Mo", "Mo", "Mo", "Mo", "Mo", "Mo", "Mo", "Mo", "Mo", "Mo", "Mo", "Mo", "Mo"], "cell": [[9.4533, 0.0, 0.0], [0.0, 7.046074, 0.0], [0.0, -3.053299, 20.233088]], "positions": [[2.954539, 3.603822, 15.80185], [1.395892, 1.450351, 16.31299], [2.915157, -0.58458, 17.067866], [1.364966, 4.325785, 17.814678], [2.950247, 2.198098, 18.488725], [1.375812, 0.106427, 19.184645], [2.944017, -1.994581, 19.902513], [1.368467, 5.978123, 0.361198], [2.951362, 3.877115, 1.079066], [1.374697, 1.785444, 1.774987], [2.940516, -0.342243, 2.449033], [1.339607, 4.568123, 3.195846], [2.971442, 2.533191, 3.950722], [1.378989, 0.37972, 4.461862], [1.226199, -1.214053, 15.004457], [1.498674, 3.257589, 13.785637], [9.393061, 1.011698, 13.588055], [1.709827, -1.13447, 12.574357], [9.481789, 3.753177, 11.771745], [1.596245, 1.622353, 11.228971], [9.508416, -0.436899, 10.548384], [1.630666, 4.420441, 9.715327], [9.473995, 2.361189, 9.034741], [1.604039, 0.230365, 8.491966], [0.134277, 5.118012, 7.689355], [1.515311, 2.971844, 6.675657], [9.376424, 0.725953, 6.478075], [2.801749, 5.197595, 5.259254], [6.105639, 3.603822, 15.80185], [4.546992, 1.450351, 16.31299], [6.066257, -0.58458, 17.067866], [4.516066, 4.325785, 17.814678], [6.101347, 2.198098, 18.488725], [4.526912, 0.106427, 19.184645], [6.095117, -1.994581, 19.902513], [4.519567, 5.978123, 0.361198], [6.102462, 3.877115, 1.079066], [4.525797, 1.785444, 1.774987], [6.091616, -0.342243, 2.449033], [4.490707, 4.568123, 3.195846], [6.122542, 2.533191, 3.950722], [4.530089, 0.37972, 4.461862], [4.377299, -1.214053, 15.004457], [4.649774, 3.257589, 13.785637], [3.090861, 1.011698, 13.588055], [4.860927, -1.13447, 12.574357], [3.179589, 3.753177, 11.771745], [4.747345, 1.622353, 11.228971], [3.206216, -0.436899, 10.548384], [4.781766, 4.420441, 9.715327], [3.171795, 2.361189, 9.034741], [4.755139, 0.230365, 8.491966], [3.285377, 5.118012, 7.689355], [4.666411, 2.971844, 6.675657], [3.074224, 0.725953, 6.478075], [5.952849, 5.197595, 5.259254], [9.256739, 3.603822, 15.80185], [7.698092, 1.450351, 16.31299], [9.217357, -0.58458, 17.067866], [7.667166, 4.325785, 17.814678], [9.252447, 2.198098, 18.488725], [7.678012, 0.106427, 19.184645], [9.246217, -1.994581, 19.902513], [7.670667, 5.978123, 0.361198], [9.253562, 3.877115, 1.079066], [7.676897, 1.785444, 1.774987], [9.242716, -0.342243, 2.449033], [7.641807, 4.568123, 3.195846], [9.273642, 2.533191, 3.950722], [7.681189, 0.37972, 4.461862], [7.528399, -1.214053, 15.004457], [7.800874, 3.257589, 13.785637], [6.241961, 1.011698, 13.588055], [8.012027, -1.13447, 12.574357], [6.330689, 3.753177, 11.771745], [7.898445, 1.622353, 11.228971], [6.357316, -0.436899, 10.548384], [7.932866, 4.420441, 9.715327], [6.322895, 2.361189, 9.034741], [7.906239, 0.230365, 8.491966], [6.436477, 5.118012, 7.689355], [7.817511, 2.971844, 6.675657], [6.225324, 0.725953, 6.478075], [9.103949, 5.197595, 5.259254]]}}, {"cell": "Σ5(210) tilt boundary with one Ta", "site": "in place of one Mo, 0.2 Å from site 2, 16 neighbours at 2.80–3.57 Å and the next at 4.52", "energy_from_the_grain_eV": -0.24, "k_mesh": [4, 5, 2], "energy_eV": -422236.8916276801, "stress_GPa": [[1.7197, 0.0084, 0.181], [0.0084, 2.3306, 0.5266], [0.181, 0.5266, -0.1199]], "total_site_moment_bohr_magnetons": 0.0, "start_made_by": "relaxation in the learned potential PET-OMat", "start_angstrom": {"symbols": ["Mo", "Mo", "Mo", "Mo", "Mo", "Mo", "Mo", "Mo", "Mo", "Mo", "Mo", "Mo", "Mo", "Mo", "Mo", "Mo", "Mo", "Mo", "Mo", "Mo", "Mo", "Mo", "Mo", "Mo", "Mo", "Mo", "Mo", "Mo", "Mo", "Mo", "Mo", "Mo", "Mo", "Mo", "Mo", "Mo", "Mo", "Mo", "Mo", "Mo", "Mo", "Mo", "Mo", "Mo", "Mo", "Mo", "Mo", "Mo", "Mo", "Mo", "Mo", "Mo", "Mo", "Ta", "Mo", "Mo", "Mo", "Mo", "Mo", "Mo", "Mo", "Mo", "Mo", "Mo", "Mo", "Mo", "Mo", "Mo", "Mo", "Mo", "Mo", "Mo", "Mo", "Mo", "Mo", "Mo", "Mo", "Mo", "Mo", "Mo", "Mo", "Mo", "Mo", "Mo"], "cell": [[9.4533, 0.0, 0.0], [0.0, 7.046074, 0.0], [0.0, -3.053299, 20.233088]], "positions": [[2.990729, 3.59573, 15.812276], [1.433529, 1.443433, 16.317429], [2.976466, -0.595081, 17.079634], [1.414877, 4.314989, 17.823283], [2.997515, 2.185672, 18.49458], [1.423198, 0.095561, 19.190603], [2.993114, -2.008322, 19.908492], [1.418306, 5.965815, 0.364557], [3.000869, 3.864245, 1.084065], [1.423033, 1.772632, 1.779041], [2.991969, -0.361242, 2.452384], [1.396911, 4.556777, 3.189588], [2.994668, 2.507092, 3.937957], [1.413321, 0.371693, 4.465382], [1.337934, -1.215676, 15.020352], [1.481912, 3.276289, 13.79417], [9.36039, 1.025429, 13.593155], [1.582321, -1.113929, 12.58495], [9.414082, 3.771224, 11.785888], [1.527393, 1.642569, 11.236378], [9.420615, -0.421971, 10.558136], [1.540822, 4.438078, 9.734772], [9.402858, 2.374725, 9.051774], [1.533714, 0.245276, 8.50752], [0.005618, 5.12407, 7.69189], [1.477323, 2.973563, 6.736795], [9.358093, 0.718336, 6.487589], [2.864365, 5.207061, 5.268012], [6.140867, 3.59573, 15.812276], [4.584474, 1.443133, 16.317342], [6.126368, -0.595081, 17.079634], [4.565926, 4.313675, 17.824947], [6.147439, 2.185672, 18.49458], [4.573268, 0.094197, 19.191934], [6.143724, -2.008322, 19.908492], [4.568419, 5.96075, 0.372646], [6.145667, 3.864245, 1.084065], [4.572477, 1.767398, 1.77916], [6.139883, -0.361242, 2.452384], [4.551417, 4.543986, 3.23634], [6.174279, 2.507092, 3.937957], [4.565798, 0.360849, 4.471192], [4.490074, -1.214998, 15.017887], [4.631443, 3.278292, 13.794244], [3.058737, 1.026947, 13.5872], [4.732268, -1.1162, 12.577557], [3.113439, 3.772423, 11.782488], [4.676208, 1.644933, 11.235267], [3.119651, -0.417049, 10.563243], [4.693965, 4.437396, 9.710717], [3.092092, 2.378456, 9.040644], [4.687432, 0.270038, 8.501148], [3.13307, 5.153075, 7.720745], [4.63374, 3.029627, 6.414531], [3.049048, 0.70479, 6.482727], [6.115782, 5.207061, 5.268012], [9.292448, 3.595558, 15.811731], [7.735418, 1.443433, 16.317429], [9.278067, -0.594362, 17.079524], [7.716974, 4.314989, 17.823283], [9.299127, 2.18631, 18.493652], [7.723337, 0.095561, 19.190603], [9.295069, -2.006356, 19.907522], [7.718532, 5.965815, 0.364557], [9.299918, 3.865755, 1.080496], [7.721921, 1.772632, 1.779041], [9.292576, -0.352826, 2.448355], [7.705922, 4.556777, 3.189588], [9.311124, 2.524293, 3.952841], [7.718275, 0.371693, 4.465382], [7.642213, -1.215676, 15.020352], [7.780974, 3.276289, 13.79417], [6.208743, 1.026947, 13.5872], [7.882215, -1.113929, 12.58495], [6.261425, 3.772423, 11.782488], [7.825023, 1.642569, 11.236378], [6.268279, -0.417049, 10.563243], [7.847108, 4.438078, 9.734772], [6.260323, 2.378456, 9.040644], [7.841149, 0.245276, 8.50752], [6.331466, 5.153075, 7.720745], [7.790157, 2.973563, 6.736795], [6.213838, 0.70479, 6.482727], [9.216724, 5.189406, 5.251854]]}, "relaxed_by_dft_angstrom": {"symbols": ["Mo", "Mo", "Mo", "Mo", "Mo", "Mo", "Mo", "Mo", "Mo", "Mo", "Mo", "Mo", "Mo", "Mo", "Mo", "Mo", "Mo", "Mo", "Mo", "Mo", "Mo", "Mo", "Mo", "Mo", "Mo", "Mo", "Mo", "Mo", "Mo", "Mo", "Mo", "Mo", "Mo", "Mo", "Mo", "Mo", "Mo", "Mo", "Mo", "Mo", "Mo", "Mo", "Mo", "Mo", "Mo", "Mo", "Mo", "Mo", "Mo", "Mo", "Mo", "Mo", "Mo", "Ta", "Mo", "Mo", "Mo", "Mo", "Mo", "Mo", "Mo", "Mo", "Mo", "Mo", "Mo", "Mo", "Mo", "Mo", "Mo", "Mo", "Mo", "Mo", "Mo", "Mo", "Mo", "Mo", "Mo", "Mo", "Mo", "Mo", "Mo", "Mo", "Mo", "Mo"], "cell": [[9.4533, 0.0, 0.0], [0.0, 7.046074, 0.0], [0.0, -3.053299, 20.233088]], "positions": [[2.955063, 3.603738, 15.810401], [1.391663, 1.448494, 16.317975], [2.908505, -0.588322, 17.075418], [1.358174, 4.320158, 17.821059], [2.944161, 2.191097, 18.495783], [1.371323, 0.10042, 19.1897], [2.937698, -2.00542, 19.90801], [1.365922, 5.968229, 0.366833], [2.948179, 3.863781, 1.084268], [1.372991, 1.775754, 1.780561], [2.945216, -0.360578, 2.457715], [1.353909, 4.556983, 3.193454], [2.959756, 2.500715, 3.940917], [1.381127, 0.362408, 4.469464], [1.222735, -1.216142, 15.012041], [1.506826, 3.256787, 13.795021], [9.400545, 1.017417, 13.602262], [1.717826, -1.119216, 12.5846], [9.490244, 3.770311, 11.786307], [1.608604, 1.639756, 11.237566], [9.516961, -0.425325, 10.561144], [1.632225, 4.434187, 9.734251], [9.480396, 2.371134, 9.04999], [1.607303, 0.240164, 8.509197], [0.125263, 5.12524, 7.694106], [1.515752, 2.969126, 6.716706], [9.377498, 0.73136, 6.490328], [2.790583, 5.195759, 5.272856], [6.104328, 3.603345, 15.809374], [4.541998, 1.447928, 16.317133], [6.058768, -0.587647, 17.075082], [4.509937, 4.318868, 17.824734], [6.09431, 2.191463, 18.494769], [4.520036, 0.098643, 19.192174], [6.089347, -2.003624, 19.904472], [4.51496, 5.965019, 0.373822], [6.095308, 3.865469, 1.082248], [4.52128, 1.768683, 1.778519], [6.093774, -0.354909, 2.446724], [4.501353, 4.539484, 3.238475], [6.139886, 2.504574, 3.935029], [4.537874, 0.364554, 4.475153], [4.374385, -1.215268, 15.013646], [4.656496, 3.254722, 13.794201], [3.100071, 1.018298, 13.591132], [4.865561, -1.122893, 12.577993], [3.19035, 3.773398, 11.784212], [4.757762, 1.6419, 11.236705], [3.216329, -0.41717, 10.564628], [4.785593, 4.435361, 9.702534], [3.16887, 2.376404, 9.04794], [4.759337, 0.272855, 8.49491], [3.240226, 5.16668, 7.716238], [4.656817, 3.040346, 6.478766], [3.067438, 0.706894, 6.483639], [6.061174, 5.228757, 5.246031], [9.255971, 3.603709, 15.809947], [7.693894, 1.448518, 16.316805], [9.210007, -0.586975, 17.074064], [7.661266, 4.320082, 17.820844], [9.246489, 2.191993, 18.493039], [7.670982, 0.100467, 19.187652], [9.240366, -2.003365, 19.905171], [7.665958, 5.970076, 0.364475], [9.2498, 3.867498, 1.082014], [7.671601, 1.774592, 1.777656], [9.245779, -0.352768, 2.451982], [7.654733, 4.554021, 3.185246], [9.276838, 2.524786, 3.956534], [7.690549, 0.363109, 4.468295], [7.527635, -1.216285, 15.015086], [7.806065, 3.257298, 13.792996], [6.247907, 1.016465, 13.589186], [8.016183, -1.118664, 12.588258], [6.336152, 3.771806, 11.783357], [7.907789, 1.636094, 11.237581], [6.364881, -0.422303, 10.561131], [7.940053, 4.431709, 9.736066], [6.33584, 2.377075, 9.04908], [7.912723, 0.235466, 8.507327], [6.448125, 5.141655, 7.7044], [7.819203, 2.972244, 6.714698], [6.236999, 0.725976, 6.484426], [9.137443, 5.179975, 5.262318]]}}, {"cell": "Σ5(210) tilt boundary with one Ta", "site": "in place of one Mo, 0.1 Å from site 7, 14 neighbours at 2.70–3.28 Å and the next at 4.16", "energy_from_the_grain_eV": -0.009, "k_mesh": [4, 5, 2], "energy_eV": -422236.65917420137, "stress_GPa": [[1.8257, 0.0277, 0.0808], [0.0277, 2.4912, 0.8032], [0.0808, 0.8032, -0.3468]], "total_site_moment_bohr_magnetons": 0.0, "start_made_by": "relaxation in the learned potential PET-OMat", "start_angstrom": {"symbols": ["Mo", "Mo", "Mo", "Mo", "Mo", "Mo", "Mo", "Mo", "Mo", "Mo", "Mo", "Mo", "Ta", "Mo", "Mo", "Mo", "Mo", "Mo", "Mo", "Mo", "Mo", "Mo", "Mo", "Mo", "Mo", "Mo", "Mo", "Mo", "Mo", "Mo", "Mo", "Mo", "Mo", "Mo", "Mo", "Mo", "Mo", "Mo", "Mo", "Mo", "Mo", "Mo", "Mo", "Mo", "Mo", "Mo", "Mo", "Mo", "Mo", "Mo", "Mo", "Mo", "Mo", "Mo", "Mo", "Mo", "Mo", "Mo", "Mo", "Mo", "Mo", "Mo", "Mo", "Mo", "Mo", "Mo", "Mo", "Mo", "Mo", "Mo", "Mo", "Mo", "Mo", "Mo", "Mo", "Mo", "Mo", "Mo", "Mo", "Mo", "Mo", "Mo", "Mo", "Mo"], "cell": [[9.4533, 0.0, 0.0], [0.0, 7.046074, 0.0], [0.0, -3.053299, 20.233088]], "positions": [[2.955324, 3.611554, 15.805644], [1.395869, 1.456935, 16.313814], [2.915621, -0.575997, 17.069035], [1.366191, 4.335769, 17.814187], [2.951607, 2.206564, 18.492609], [1.37772, 0.11823, 19.180238], [2.945406, -1.982794, 19.901529], [1.370645, 5.990702, 0.352457], [2.952918, 3.887908, 1.08926], [1.36786, 1.793821, 1.76657], [2.94161, -0.314296, 2.453861], [1.326772, 4.602895, 3.173374], [2.97997, 2.558617, 4.029679], [1.364557, 0.377506, 4.474099], [1.223716, -1.207876, 15.005468], [1.501669, 3.257179, 13.791612], [9.396396, 1.011979, 13.599646], [1.717666, -1.142612, 12.58104], [9.486115, 3.745027, 11.779305], [1.599408, 1.61172, 11.241441], [9.513487, -0.447364, 10.560098], [1.633279, 4.408482, 9.725223], [9.477929, 2.350374, 9.048526], [1.605104, 0.216242, 8.507408], [0.139072, 5.107607, 7.694536], [1.509303, 2.942429, 6.711868], [9.36844, 0.719896, 6.494358], [2.796022, 5.200847, 5.27265], [6.106566, 3.612049, 15.805369], [4.547777, 1.457034, 16.314024], [6.067038, -0.5772, 17.072678], [4.5164, 4.336072, 17.813934], [6.102582, 2.208487, 18.489449], [4.528414, 0.118248, 19.180336], [6.094306, -1.982984, 19.907838], [4.520629, 5.991176, 0.351706], [6.107502, 3.888418, 1.073842], [4.537615, 1.793658, 1.766468], [6.095442, -0.336242, 2.447732], [4.509244, 4.606426, 3.170019], [6.127574, 2.542614, 3.950688], [4.544988, 0.375403, 4.474803], [4.377591, -1.208314, 15.005586], [4.651704, 3.256866, 13.791228], [3.094154, 1.010688, 13.600867], [4.867221, -1.142719, 12.580737], [3.183888, 3.741878, 11.776743], [4.750593, 1.611399, 11.240066], [3.211544, -0.450029, 10.558085], [4.786155, 4.407834, 9.724662], [3.175477, 2.340228, 9.044654], [4.760227, 0.214355, 8.504507], [3.290288, 5.089248, 7.698534], [4.676972, 2.941034, 6.706841], [3.077005, 0.665764, 6.487928], [5.948637, 5.202096, 5.265558], [9.257182, 3.612067, 15.805538], [7.698693, 1.455567, 16.313021], [9.218028, -0.57735, 17.073212], [7.667892, 4.333095, 17.812493], [9.253897, 2.208411, 18.489619], [7.679732, 0.11652, 19.182001], [9.249692, -1.98302, 19.908186], [7.672373, 5.989531, 0.358814], [9.252181, 3.888407, 1.07454], [7.67872, 1.79912, 1.774659], [9.242195, -0.336421, 2.447919], [7.643323, 4.581715, 3.196022], [9.2775, 2.542101, 3.949045], [7.682108, 0.389431, 4.463695], [7.527357, -1.207741, 15.005347], [7.803133, 3.257145, 13.791729], [6.24509, 1.011385, 13.600727], [8.018859, -1.141682, 12.582131], [6.334569, 3.744505, 11.778601], [7.901675, 1.613538, 11.241039], [6.362233, -0.447325, 10.559263], [7.936438, 4.410843, 9.724121], [6.327133, 2.349853, 9.046687], [7.909368, 0.218401, 8.507558], [6.440935, 5.105361, 7.6954], [7.821092, 2.966168, 6.686963], [6.239089, 0.716127, 6.493237], [9.103516, 5.203862, 5.261803]]}, "relaxed_by_dft_angstrom": {"symbols": ["Mo", "Mo", "Mo", "Mo", "Mo", "Mo", "Mo", "Mo", "Mo", "Mo", "Mo", "Mo", "Ta", "Mo", "Mo", "Mo", "Mo", "Mo", "Mo", "Mo", "Mo", "Mo", "Mo", "Mo", "Mo", "Mo", "Mo", "Mo", "Mo", "Mo", "Mo", "Mo", "Mo", "Mo", "Mo", "Mo", "Mo", "Mo", "Mo", "Mo", "Mo", "Mo", "Mo", "Mo", "Mo", "Mo", "Mo", "Mo", "Mo", "Mo", "Mo", "Mo", "Mo", "Mo", "Mo", "Mo", "Mo", "Mo", "Mo", "Mo", "Mo", "Mo", "Mo", "Mo", "Mo", "Mo", "Mo", "Mo", "Mo", "Mo", "Mo", "Mo", "Mo", "Mo", "Mo", "Mo", "Mo", "Mo", "Mo", "Mo", "Mo", "Mo", "Mo", "Mo"], "cell": [[9.4533, 0.0, 0.0], [0.0, 7.046074, 0.0], [0.0, -3.053299, 20.233088]], "positions": [[2.951261, 3.62116, 15.803375], [1.388498, 1.462806, 16.308903], [2.908296, -0.568742, 17.067011], [1.356958, 4.339805, 17.813436], [2.941483, 2.211422, 18.490767], [1.366919, 0.122328, 19.177618], [2.935768, -1.982229, 19.897768], [1.361517, 5.99327, 0.354712], [2.944889, 3.884236, 1.088205], [1.360699, 1.793121, 1.764101], [2.93563, -0.314777, 2.454065], [1.325226, 4.602219, 3.172838], [2.98069, 2.564258, 4.02797], [1.36714, 0.37398, 4.474536], [1.222663, -1.208873, 15.006123], [1.503573, 3.247434, 13.789364], [9.397687, 1.00761, 13.61188], [1.726836, -1.146628, 12.583777], [9.494803, 3.743486, 11.779849], [1.611677, 1.607379, 11.243007], [9.526005, -0.449236, 10.563164], [1.644644, 4.404922, 9.728738], [9.488731, 2.346104, 9.051143], [1.612948, 0.209924, 8.509988], [0.13836, 5.108087, 7.698813], [1.516129, 2.954497, 6.724154], [9.377406, 0.731775, 6.491749], [2.810482, 5.196662, 5.276041], [6.102506, 3.62029, 15.804109], [4.54147, 1.461772, 16.309397], [6.059046, -0.571058, 17.072552], [4.50606, 4.340357, 17.812074], [6.092133, 2.211216, 18.490362], [4.517901, 0.121998, 19.17827], [6.085297, -1.982798, 19.904574], [4.510703, 5.995082, 0.350466], [6.099255, 3.887108, 1.073073], [4.528788, 1.794024, 1.76412], [6.090127, -0.335947, 2.445773], [4.506605, 4.612478, 3.157432], [6.119355, 2.544516, 3.954995], [4.54518, 0.371241, 4.475794], [4.37468, -1.209134, 15.004784], [4.655646, 3.246959, 13.788675], [3.09553, 1.006295, 13.611329], [4.878669, -1.145804, 12.582838], [3.193393, 3.739874, 11.777413], [4.761868, 1.607192, 11.237973], [3.224937, -0.453306, 10.558787], [4.796879, 4.403228, 9.724744], [3.186099, 2.334717, 9.044161], [4.768258, 0.204606, 8.499302], [3.290363, 5.086223, 7.701563], [4.684677, 2.939778, 6.708502], [3.077495, 0.666715, 6.482762], [5.946181, 5.199476, 5.271811], [9.253157, 3.621246, 15.804406], [7.692341, 1.457723, 16.304623], [9.211975, -0.571319, 17.073351], [7.658371, 4.336317, 17.811526], [9.24482, 2.211575, 18.491227], [7.669508, 0.121623, 19.181642], [9.239403, -1.982981, 19.90622], [7.663389, 5.993179, 0.360583], [9.244315, 3.887052, 1.074784], [7.670431, 1.80363, 1.774211], [9.236431, -0.337079, 2.4468], [7.63987, 4.585804, 3.198666], [9.279088, 2.542712, 3.953759], [7.684058, 0.391504, 4.460463], [7.523241, -1.20639, 15.003521], [7.805565, 3.249438, 13.79], [6.245202, 1.008221, 13.60609], [8.02718, -1.144237, 12.586082], [6.34408, 3.742305, 11.777184], [7.912875, 1.609795, 11.239651], [6.373685, -0.450095, 10.557663], [7.948827, 4.408346, 9.722944], [6.338233, 2.345075, 9.045454], [7.918516, 0.215073, 8.502901], [6.441038, 5.099805, 7.695001], [7.829991, 2.963801, 6.691402], [6.248752, 0.718316, 6.489389], [9.100852, 5.200907, 5.267515]]}}, {"cell": "Σ5(210) tilt boundary with one Ta", "site": "in place of one Mo, 0.0 Å from site 11, 14 neighbours at 2.67–3.23 Å and the next at 4.18", "energy_from_the_grain_eV": 0.08, "k_mesh": [4, 5, 2], "energy_eV": -422236.57136855513, "stress_GPa": [[1.7372, 0.0241, 0.0061], [0.0241, 2.4818, 0.4961], [0.0061, 0.4961, -0.1903]], "total_site_moment_bohr_magnetons": 0.0, "start_made_by": "relaxation in the learned potential PET-OMat", "start_angstrom": {"symbols": ["Mo", "Mo", "Mo", "Mo", "Mo", "Mo", "Mo", "Mo", "Mo", "Mo", "Ta", "Mo", "Mo", "Mo", "Mo", "Mo", "Mo", "Mo", "Mo", "Mo", "Mo", "Mo", "Mo", "Mo", "Mo", "Mo", "Mo", "Mo", "Mo", "Mo", "Mo", "Mo", "Mo", "Mo", "Mo", "Mo", "Mo", "Mo", "Mo", "Mo", "Mo", "Mo", "Mo", "Mo", "Mo", "Mo", "Mo", "Mo", "Mo", "Mo", "Mo", "Mo", "Mo", "Mo", "Mo", "Mo", "Mo", "Mo", "Mo", "Mo", "Mo", "Mo", "Mo", "Mo", "Mo", "Mo", "Mo", "Mo", "Mo", "Mo", "Mo", "Mo", "Mo", "Mo", "Mo", "Mo", "Mo", "Mo", "Mo", "Mo", "Mo", "Mo", "Mo", "Mo"], "cell": [[9.4533, 0.0, 0.0], [0.0, 7.046074, 0.0], [0.0, -3.053299, 20.233088]], "positions": [[2.956746, 3.595229, 15.807653], [1.398026, 1.439039, 16.309456], [2.916735, -0.599098, 17.074222], [1.36769, 4.314943, 17.814105], [2.953416, 2.18181, 18.484279], [1.379496, 0.092442, 19.180806], [2.947218, -2.009119, 19.907737], [1.358941, 5.95665, 0.344913], [2.954984, 3.866801, 1.081666], [1.363739, 1.786539, 1.771844], [2.9441, -0.362188, 2.464689], [1.335399, 4.544185, 3.216565], [2.975661, 2.512645, 3.957708], [1.367001, 0.374803, 4.497977], [1.225616, -1.214487, 15.003431], [1.501591, 3.269352, 13.789995], [9.396041, 1.023258, 13.59128], [1.710534, -1.120793, 12.57827], [9.483208, 3.767958, 11.779549], [1.597096, 1.636392, 11.235629], [9.509743, -0.422007, 10.554628], [1.630486, 4.435164, 9.722622], [9.475285, 2.377934, 9.045101], [1.603762, 0.245836, 8.500057], [0.135673, 5.137052, 7.697343], [1.512837, 2.988597, 6.678684], [9.36656, 0.756758, 6.491563], [2.811082, 5.206307, 5.268681], [6.107489, 3.59384, 15.81037], [4.549331, 1.439218, 16.30959], [6.068105, -0.596773, 17.073791], [4.518757, 4.314997, 17.814252], [6.104193, 2.184111, 18.493739], [4.530245, 0.09231, 19.180484], [6.101626, -2.007541, 19.903735], [4.536879, 5.956532, 0.344794], [6.108029, 3.860051, 1.083803], [4.543925, 1.786056, 1.771236], [6.09452, -0.352669, 2.456468], [4.508311, 4.54236, 3.216942], [6.130908, 2.527358, 3.955415], [4.548545, 0.373785, 4.496645], [4.377087, -1.214103, 15.003839], [4.653323, 3.269839, 13.789946], [3.09374, 1.023501, 13.589131], [4.861267, -1.120831, 12.578838], [3.180961, 3.767761, 11.778884], [4.747869, 1.636252, 11.23557], [3.207072, -0.422079, 10.554099], [4.780825, 4.434982, 9.722999], [3.172395, 2.376994, 9.043893], [4.755407, 0.245873, 8.499517], [3.284081, 5.133001, 7.699476], [4.667677, 2.987194, 6.672188], [3.074562, 0.749365, 6.49581], [5.978037, 5.202049, 5.267591], [9.258927, 3.593919, 15.810389], [7.700442, 1.438296, 16.307402], [9.219126, -0.596681, 17.073608], [7.669991, 4.314565, 17.816624], [9.255711, 2.184008, 18.493801], [7.681612, 0.094873, 19.185467], [9.246038, -2.007382, 19.903691], [7.674322, 5.968128, 0.364139], [9.254761, 3.860211, 1.083963], [7.680461, 1.772901, 1.778276], [9.246879, -0.352342, 2.456347], [7.648591, 4.558412, 3.20112], [9.27367, 2.527438, 3.955435], [7.684586, 0.371549, 4.472191], [7.527539, -1.21549, 15.003502], [7.804135, 3.270677, 13.790154], [6.244771, 1.023485, 13.59249], [8.012858, -1.120289, 12.578858], [6.332152, 3.767852, 11.779251], [7.899169, 1.636557, 11.237368], [6.357656, -0.421753, 10.554992], [7.932971, 4.434523, 9.723212], [6.3229, 2.377403, 9.044373], [7.905712, 0.243784, 8.50532], [6.432103, 5.136705, 7.700779], [7.817048, 2.994371, 6.695114], [6.23407, 0.751628, 6.48959], [9.099183, 5.20165, 5.266818]]}, "relaxed_by_dft_angstrom": {"symbols": ["Mo", "Mo", "Mo", "Mo", "Mo", "Mo", "Mo", "Mo", "Mo", "Mo", "Ta", "Mo", "Mo", "Mo", "Mo", "Mo", "Mo", "Mo", "Mo", "Mo", "Mo", "Mo", "Mo", "Mo", "Mo", "Mo", "Mo", "Mo", "Mo", "Mo", "Mo", "Mo", "Mo", "Mo", "Mo", "Mo", "Mo", "Mo", "Mo", "Mo", "Mo", "Mo", "Mo", "Mo", "Mo", "Mo", "Mo", "Mo", "Mo", "Mo", "Mo", "Mo", "Mo", "Mo", "Mo", "Mo", "Mo", "Mo", "Mo", "Mo", "Mo", "Mo", "Mo", "Mo", "Mo", "Mo", "Mo", "Mo", "Mo", "Mo", "Mo", "Mo", "Mo", "Mo", "Mo", "Mo", "Mo", "Mo", "Mo", "Mo", "Mo", "Mo", "Mo", "Mo"], "cell": [[9.4533, 0.0, 0.0], [0.0, 7.046074, 0.0], [0.0, -3.053299, 20.233088]], "positions": [[2.955114, 3.597228, 15.809334], [1.393153, 1.440549, 16.306921], [2.90765, -0.595483, 17.069059], [1.358543, 4.316314, 17.81629], [2.942522, 2.181278, 18.486805], [1.367632, 0.093428, 19.180067], [2.935528, -2.011764, 19.902359], [1.350017, 5.956075, 0.351419], [2.943115, 3.859685, 1.082692], [1.352136, 1.780994, 1.771721], [2.933017, -0.361766, 2.462775], [1.325875, 4.536418, 3.211027], [2.962487, 2.505068, 3.960835], [1.360775, 0.361182, 4.498327], [1.217079, -1.218888, 15.00046], [1.511227, 3.262617, 13.790335], [9.397505, 1.023331, 13.596189], [1.721571, -1.118031, 12.578445], [9.497569, 3.774544, 11.780537], [1.61506, 1.641307, 11.237065], [9.525718, -0.416052, 10.556667], [1.649678, 4.440157, 9.718746], [9.490322, 2.386019, 9.045686], [1.617011, 0.251503, 8.503997], [0.15111, 5.144871, 7.695633], [1.521218, 2.990774, 6.675451], [9.369844, 0.772586, 6.495936], [2.811078, 5.19554, 5.258536], [6.106007, 3.595709, 15.811793], [4.546172, 1.440348, 16.306969], [6.059749, -0.595407, 17.074671], [4.509645, 4.316709, 17.816123], [6.092415, 2.183981, 18.497146], [4.519614, 0.093511, 19.180526], [6.089492, -2.010128, 19.903556], [4.523064, 5.956292, 0.35026], [6.095726, 3.853266, 1.085019], [4.531208, 1.779196, 1.770823], [6.083811, -0.357413, 2.459037], [4.498566, 4.530526, 3.212097], [6.120608, 2.517312, 3.956662], [4.545049, 0.361364, 4.498112], [4.372753, -1.218615, 15.001823], [4.662597, 3.263233, 13.789926], [3.095624, 1.021938, 13.595565], [4.871989, -1.116927, 12.579599], [3.194962, 3.773901, 11.77823], [4.764951, 1.641278, 11.235674], [3.223226, -0.416602, 10.552894], [4.800207, 4.439778, 9.71867], [3.188093, 2.383894, 9.039679], [4.769382, 0.249853, 8.499912], [3.302239, 5.139212, 7.689262], [4.675183, 2.991121, 6.664873], [3.072097, 0.746691, 6.494277], [5.952676, 5.197125, 5.272988], [9.257427, 3.59588, 15.812445], [7.696121, 1.438991, 16.304632], [9.210206, -0.594991, 17.073256], [7.660597, 4.316248, 17.81867], [9.245624, 2.183953, 18.49715], [7.670348, 0.095993, 19.188328], [9.234874, -2.009821, 19.903392], [7.662347, 5.965954, 0.36777], [9.242185, 3.853657, 1.085317], [7.668997, 1.77022, 1.780626], [9.235142, -0.356911, 2.458071], [7.63713, 4.547731, 3.206416], [9.26253, 2.517225, 3.956943], [7.67892, 0.355393, 4.474808], [7.519654, -1.215526, 14.999829], [7.814606, 3.269867, 13.790523], [6.246108, 1.025267, 13.594642], [8.02273, -1.116235, 12.579929], [6.345641, 3.774837, 11.780436], [7.916171, 1.641906, 11.23967], [6.373176, -0.415818, 10.555172], [7.952518, 4.440081, 9.721937], [6.33881, 2.385031, 9.043652], [7.91955, 0.249777, 8.507204], [6.454603, 5.144146, 7.69925], [7.825164, 2.999369, 6.678829], [6.236679, 0.76409, 6.491517], [9.102698, 5.197487, 5.267882]]}}], "run_times": ["r²SCAN equation of state in the DFT code (1 atoms): 13 s on 16 vCPUs (Intel Xeon).", "vibrations with the learned potential PET-OMat (128 atoms): 84 s on 16 vCPUs (AMD EPYC).", "search for sites, and vibrations, with the learned potential PET-OMat, 4 runs (84 to 128 atoms): 87 to 277 s each on 16 vCPUs (AMD EPYC, Intel Xeon).", "r²SCAN relaxation, 10 runs (84 to 128 atoms): 46 to 1,023 s each on 16 vCPUs (AMD EPYC, Intel Xeon).", "search for the boundary's structure with the learned potential PET-OMat, 3 runs (84 to 108 atoms): 34 to 50 s each on 16 vCPUs (AMD EPYC).", "r²SCAN relaxation, 4 runs (96 atoms): 144 to 611 s each on 60 vCPUs (AMD EPYC)."]}